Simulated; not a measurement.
{"series": "Added H atoms in amorphous oxides with In:M:Zn = 1:1:1", "what_changes": "the cation M, with the O that keeps every cation fully oxidised, and the cells' size and rate of cooling where the members' names differ in them. Size alone can do as much as a cation, since In-rich cells of 60 metal atoms quenched 2 to 3% denser than those of 72. Films of In, Ga and Zn alone, but for In₂O₃ in its smaller cells, were quenched by another version of the learned potential", "about": "These values are gathered from the members' own records, and the series may have further members that aren't given here. A pair of members is compared in the methods that have both. The methods disagree on it if two put it in opposite orders, each by more than any stated margin, and it's otherwise too close to tell if one is within that margin. Signs are counted likewise. A percentage is null where the mean size is within the margin. Agreement between methods doesn't show that they're right.", "quantities": [{"quantity": "the share of sites that aren't at charge +1 with the Fermi level at the conduction edge, before any hop, in %", "methods_and_checks": [{"for": ["In:Ga:Zn = 1:1:1, in cells of 168 atoms, cooled at 10 K/ps"], "about": "Plane-wave PAW DFT, in periodic amorphous cells of about 72 metal atoms that a learned potential quenched and r²SCAN relaxed. r²SCAN found the structures, and the hybrids are single points there. DD-PBE0 has 1/ε∞ of exact exchange, and HISS is a double range-separated hybrid. \"HSE06, relaxed\" is no single point, but has each structure converged again in HSE06. At each charge DFT relaxed starting structures about the site, and for a full shell that stayed there a learned potential proposed more. The lowest form at the site was taken, which needn't be the lowest in the cell. Where hops were searched, it then settled, step by step, into any lower minimum that it reaches with its electrons kept, either over less than 0.2 eV or, if that minimum is no hop away, by a way no higher than its lowest hop. Values are for the settled form unless they say otherwise. H was searched throughout one sphere, of radius 3.5 Å about an O, so its forms lie at different places. At +1 it's a hydroxyl. At −1 it was searched as H⁻ on metal, and separately as a hydroxyl beside two electrons that metals trap within 4.2 Å of the H, and a level takes the lower of those in each method unless it says otherwise. That second search mostly began by drawing two metals together as the O between them made way. It had no learned potential, hops or settling, so how fast its form arises is unknown, and charge 0 wasn't started from it. A formation energy has the Fermi level at the conduction edge, counts O from ½O₂ and H from ½H₂ at rest, and has Kumagai and Oba's correction for a charge's images. A level (q/q′) is the Fermi level at which those charges tie. Levels are counted from the same method's conduction edge in the perfect cell, with its atoms at rest, so a negative one is in the gap and a positive one in the band. A site that traps nothing in r²SCAN counts as a donor in the hybrids too, in which no search was made. From each method's conduction edge, 29 levels lay on average 0.57 eV higher in r²SCAN than in the RPA with G₀W₀'s edge, and 0.40 higher in HSE06 (19 and 14% of G₀W₀'s gap). DD-PBE0's and HISS's differed from the RPA's by 2 and 5% of it (root mean squares), though their gaps are 17% wider. In a larger sample r²SCAN's offset from the RPA was about 60% greater in Ga₂O₃ than in In-rich films, and HSE06's 35% (from seven and eight levels), so both probably understate a fall in levels with Ga. Shallow forms may ionise in a larger cell, and are commonest in films with little Ga. We found no measured thermodynamic level or formation energy of this defect in an amorphous film, so those and their trends with composition are unchecked. r²SCAN and HSE06 make H a shallow donor in crystalline ZnO, In₂O₃ and β-Ga₂O₃, as H or muonium is observed to be, while DD-PBE0 and HISS put its (+1/−1) level 0.3 eV under β-Ga₂O₃'s conduction edge. In dense amorphous InGaZnO₄ each method makes the lowest H⁺ stabler than the lowest H⁻ up to the conduction edge, in all eight cells, and in HSE06 no neutral atom was stable at any of 58 sites, as measured carriers and muons imply. A hydroxyl beside two trapped electrons, which was searched after that check, is stabler than the cell's lowest H⁺ at the edge in one of them in DD-PBE0 and HISS, and in none in r²SCAN or HSE06. With no bar set, H⁻'s filled level there (at the 50 or so sites where it stood out from the valence band) was on average 27% shallower in HSE06 than a measured state that grows with H but may be OH's, and 3 to 6% deeper in HISS and DD-PBE0. Five of hydrogen's harmonic wavenumbers in crystalline ZnO and In₂O₃ were 5.3% from measured ones in r²SCAN (root mean square, with the stretches' anharmonicity taken out), which just misses our bar of 5%. HSE06's gap of amorphous InGaZnO₄ is 21% under measured ones, and DD-PBE0's and HISS's are 8 to 9% over."}, {"for": ["In:Sn:Zn = 1:1:1, in cells of 150 atoms, cooled at 30 K/ps"], "about": "Plane-wave PAW DFT, in periodic amorphous cells of 52 to 72 metal atoms that a learned potential quenched and r²SCAN relaxed. r²SCAN found the structures, and the hybrids are single points there. DD-PBE0 has 1/ε∞ of exact exchange, and HISS is a double range-separated hybrid. \"HSE06, relaxed\" is no single point, but has each structure converged again in HSE06. At each charge DFT relaxed starting structures about the site, and for a full shell that stayed there a learned potential proposed more. The lowest form at the site was taken, which needn't be the lowest in the cell. Where hops were searched, it then settled, step by step, into any lower minimum that it reaches with its electrons kept, either over less than 0.2 eV or, if that minimum is no hop away, by a way no higher than its lowest hop. Values are for the settled form unless they say otherwise. H was searched throughout one sphere, of radius 3.5 Å about an O, so its forms lie at different places. At +1 it's a hydroxyl. At −1 it was searched as H⁻ on metal, and separately as a hydroxyl beside two electrons that metals trap within 4.2 Å of the H, and a level takes the lower of those in each method unless it says otherwise. That second search mostly began by drawing two metals together as the O between them made way, or by making room for a lone pair on any Sn, Sb or Ge. It had no learned potential, hops or settling, so how fast its form arises is unknown, and charge 0 wasn't started from it. A formation energy has the Fermi level at the conduction edge, counts O from ½O₂ and H from ½H₂ at rest, and has Kumagai and Oba's correction for a charge's images. A level (q/q′) is the Fermi level at which those charges tie. Levels are counted from the same method's conduction edge in the perfect cell, with its atoms at rest, so a negative one is in the gap and a positive one in the band. A site that traps nothing in r²SCAN counts as a donor in the hybrids too, in which no search was made. A random sample of defects was repeated, across some tens of amorphous oxides of In or Sn with various other cations. From each method's conduction edge, 136 levels lay on average 0.53 eV higher in r²SCAN than in the RPA with G₀W₀'s edge, and 0.38 higher in HSE06 (20 and 14% of G₀W₀'s gap). DD-PBE0's and HISS's differed from the RPA's by 2 and 4% of it (root mean squares), though their gaps are 19 and 23% wider. None of those was a one-electron level, or that of a hydroxyl's own search. Shallow forms may ionise in a larger cell. Nothing that this method gives for defects in this film has been checked against measurements. Against six measured amorphous oxides with Sn or Mg, HSE06's gaps were on average 31% too narrow, and HISS's and DD-PBE0's 12 and 15% off (root mean squares). What follows is of the same method in oxides of In, Ga and Zn alone. We found no measured thermodynamic level or formation energy of this defect in an amorphous film, so those and their trends with composition are unchecked. r²SCAN and HSE06 make H a shallow donor in crystalline ZnO, In₂O₃ and β-Ga₂O₃, as H or muonium is observed to be, while DD-PBE0 and HISS put its (+1/−1) level 0.3 eV under β-Ga₂O₃'s conduction edge. In dense amorphous InGaZnO₄ each method makes the lowest H⁺ stabler than the lowest H⁻ up to the conduction edge, in all eight cells, and in HSE06 no neutral atom was stable at any of 58 sites, as measured carriers and muons imply. A hydroxyl beside two trapped electrons, which was searched after that check, is stabler than the cell's lowest H⁺ at the edge in one of them in DD-PBE0 and HISS, and in none in r²SCAN or HSE06. With no bar set, H⁻'s filled level there (at the 50 or so sites where it stood out from the valence band) was on average 27% shallower in HSE06 than a measured state that grows with H but may be OH's, and 3 to 6% deeper in HISS and DD-PBE0. Five of hydrogen's harmonic wavenumbers in crystalline ZnO and In₂O₃ were 5.3% from measured ones in r²SCAN (root mean square, with the stretches' anharmonicity taken out), which just misses our bar of 5%. HSE06's gap of amorphous InGaZnO₄ is 21% under measured ones, and DD-PBE0's and HISS's are 8 to 9% over."}], "members": [{"member": "In:Ga:Zn = 1:1:1, in cells of 168 atoms, cooled at 10 K/ps", "note": "Of 64 sites.", "r²SCAN": 0.0, "HSE06": 0.0, "DD-PBE0": 11.0, "HISS": 6.0}, {"member": "In:Sn:Zn = 1:1:1, in cells of 150 atoms, cooled at 30 K/ps", "note": "Of 18 sites.", "r²SCAN": 0.0, "HSE06": 0.0, "DD-PBE0": 0.0, "HISS": 0.0}], "agreement": {"margin": 16.0, "all methods": {"on_each_member's_sign": {"agree": 0, "disagree": 0, "too_close_to_tell": 2}, "on_each_pair's_order": {"agree": 0, "disagree": 0, "too_close_to_tell": 1}}, "HSE06 against r²SCAN": {"on_each_member's_sign": {"agree": 0, "disagree": 0, "too_close_to_tell": 2}, "on_each_pair's_order": {"agree": 0, "disagree": 0, "too_close_to_tell": 1}, "mean_difference": 0.0, "mean_absolute_difference_as_percent_of_the_mean_size": null, "mean_absolute_difference_in_changes_between_members_as_percent_of_their_mean_size": null}, "DD-PBE0 against r²SCAN": {"on_each_member's_sign": {"agree": 0, "disagree": 0, "too_close_to_tell": 2}, "on_each_pair's_order": {"agree": 0, "disagree": 0, "too_close_to_tell": 1}, "mean_difference": 5.5, "mean_absolute_difference_as_percent_of_the_mean_size": null, "mean_absolute_difference_in_changes_between_members_as_percent_of_their_mean_size": null}, "HISS against r²SCAN": {"on_each_member's_sign": {"agree": 0, "disagree": 0, "too_close_to_tell": 2}, "on_each_pair's_order": {"agree": 0, "disagree": 0, "too_close_to_tell": 1}, "mean_difference": 3.0, "mean_absolute_difference_as_percent_of_the_mean_size": null, "mean_absolute_difference_in_changes_between_members_as_percent_of_their_mean_size": null}}}, {"quantity": "the mean over sites of the level (+1/−1) from the conduction edge, in eV", "methods_and_checks": [{"for": ["In:Ga:Zn = 1:1:1, in cells of 168 atoms, cooled at 10 K/ps"], "about": "Plane-wave PAW DFT, in periodic amorphous cells of about 72 metal atoms that a learned potential quenched and r²SCAN relaxed. r²SCAN found the structures, and the hybrids are single points there. DD-PBE0 has 1/ε∞ of exact exchange, and HISS is a double range-separated hybrid. \"HSE06, relaxed\" is no single point, but has each structure converged again in HSE06. At each charge DFT relaxed starting structures about the site, and for a full shell that stayed there a learned potential proposed more. The lowest form at the site was taken, which needn't be the lowest in the cell. Where hops were searched, it then settled, step by step, into any lower minimum that it reaches with its electrons kept, either over less than 0.2 eV or, if that minimum is no hop away, by a way no higher than its lowest hop. Values are for the settled form unless they say otherwise. H was searched throughout one sphere, of radius 3.5 Å about an O, so its forms lie at different places. At +1 it's a hydroxyl. At −1 it was searched as H⁻ on metal, and separately as a hydroxyl beside two electrons that metals trap within 4.2 Å of the H, and a level takes the lower of those in each method unless it says otherwise. That second search mostly began by drawing two metals together as the O between them made way. It had no learned potential, hops or settling, so how fast its form arises is unknown, and charge 0 wasn't started from it. A formation energy has the Fermi level at the conduction edge, counts O from ½O₂ and H from ½H₂ at rest, and has Kumagai and Oba's correction for a charge's images. A level (q/q′) is the Fermi level at which those charges tie. Levels are counted from the same method's conduction edge in the perfect cell, with its atoms at rest, so a negative one is in the gap and a positive one in the band. A site that has no such form, as one that traps nothing, has no value. Two sites of a cell that give the same values, as where they lead to one form, count once. The methods share their sites, so they can agree on a difference that is only the sites' scatter, and the margin is only about one standard error of a difference. From each method's conduction edge, 29 levels lay on average 0.57 eV higher in r²SCAN than in the RPA with G₀W₀'s edge, and 0.40 higher in HSE06 (19 and 14% of G₀W₀'s gap). DD-PBE0's and HISS's differed from the RPA's by 2 and 5% of it (root mean squares), though their gaps are 17% wider. In a larger sample r²SCAN's offset from the RPA was about 60% greater in Ga₂O₃ than in In-rich films, and HSE06's 35% (from seven and eight levels), so both probably understate a fall in levels with Ga. Shallow forms may ionise in a larger cell, and are commonest in films with little Ga. We found no measured thermodynamic level or formation energy of this defect in an amorphous film, so those and their trends with composition are unchecked. r²SCAN and HSE06 make H a shallow donor in crystalline ZnO, In₂O₃ and β-Ga₂O₃, as H or muonium is observed to be, while DD-PBE0 and HISS put its (+1/−1) level 0.3 eV under β-Ga₂O₃'s conduction edge. In dense amorphous InGaZnO₄ each method makes the lowest H⁺ stabler than the lowest H⁻ up to the conduction edge, in all eight cells, and in HSE06 no neutral atom was stable at any of 58 sites, as measured carriers and muons imply. A hydroxyl beside two trapped electrons, which was searched after that check, is stabler than the cell's lowest H⁺ at the edge in one of them in DD-PBE0 and HISS, and in none in r²SCAN or HSE06. With no bar set, H⁻'s filled level there (at the 50 or so sites where it stood out from the valence band) was on average 27% shallower in HSE06 than a measured state that grows with H but may be OH's, and 3 to 6% deeper in HISS and DD-PBE0. Five of hydrogen's harmonic wavenumbers in crystalline ZnO and In₂O₃ were 5.3% from measured ones in r²SCAN (root mean square, with the stretches' anharmonicity taken out), which just misses our bar of 5%. HSE06's gap of amorphous InGaZnO₄ is 21% under measured ones, and DD-PBE0's and HISS's are 8 to 9% over."}, {"for": ["In:Sn:Zn = 1:1:1, in cells of 150 atoms, cooled at 30 K/ps"], "about": "Plane-wave PAW DFT, in periodic amorphous cells of 52 to 72 metal atoms that a learned potential quenched and r²SCAN relaxed. r²SCAN found the structures, and the hybrids are single points there. DD-PBE0 has 1/ε∞ of exact exchange, and HISS is a double range-separated hybrid. \"HSE06, relaxed\" is no single point, but has each structure converged again in HSE06. At each charge DFT relaxed starting structures about the site, and for a full shell that stayed there a learned potential proposed more. The lowest form at the site was taken, which needn't be the lowest in the cell. Where hops were searched, it then settled, step by step, into any lower minimum that it reaches with its electrons kept, either over less than 0.2 eV or, if that minimum is no hop away, by a way no higher than its lowest hop. Values are for the settled form unless they say otherwise. H was searched throughout one sphere, of radius 3.5 Å about an O, so its forms lie at different places. At +1 it's a hydroxyl. At −1 it was searched as H⁻ on metal, and separately as a hydroxyl beside two electrons that metals trap within 4.2 Å of the H, and a level takes the lower of those in each method unless it says otherwise. That second search mostly began by drawing two metals together as the O between them made way, or by making room for a lone pair on any Sn, Sb or Ge. It had no learned potential, hops or settling, so how fast its form arises is unknown, and charge 0 wasn't started from it. A formation energy has the Fermi level at the conduction edge, counts O from ½O₂ and H from ½H₂ at rest, and has Kumagai and Oba's correction for a charge's images. A level (q/q′) is the Fermi level at which those charges tie. Levels are counted from the same method's conduction edge in the perfect cell, with its atoms at rest, so a negative one is in the gap and a positive one in the band. A site that has no such form, as one that traps nothing, has no value. Two sites of a cell that give the same values, as where they lead to one form, count once. The methods share their sites, so they can agree on a difference that is only the sites' scatter, and the margin is only about one standard error of a difference. A random sample of defects was repeated, across some tens of amorphous oxides of In or Sn with various other cations. From each method's conduction edge, 136 levels lay on average 0.53 eV higher in r²SCAN than in the RPA with G₀W₀'s edge, and 0.38 higher in HSE06 (20 and 14% of G₀W₀'s gap). DD-PBE0's and HISS's differed from the RPA's by 2 and 4% of it (root mean squares), though their gaps are 19 and 23% wider. None of those was a one-electron level, or that of a hydroxyl's own search. Shallow forms may ionise in a larger cell. Nothing that this method gives for defects in this film has been checked against measurements. Against six measured amorphous oxides with Sn or Mg, HSE06's gaps were on average 31% too narrow, and HISS's and DD-PBE0's 12 and 15% off (root mean squares). What follows is of the same method in oxides of In, Ga and Zn alone. We found no measured thermodynamic level or formation energy of this defect in an amorphous film, so those and their trends with composition are unchecked. r²SCAN and HSE06 make H a shallow donor in crystalline ZnO, In₂O₃ and β-Ga₂O₃, as H or muonium is observed to be, while DD-PBE0 and HISS put its (+1/−1) level 0.3 eV under β-Ga₂O₃'s conduction edge. In dense amorphous InGaZnO₄ each method makes the lowest H⁺ stabler than the lowest H⁻ up to the conduction edge, in all eight cells, and in HSE06 no neutral atom was stable at any of 58 sites, as measured carriers and muons imply. A hydroxyl beside two trapped electrons, which was searched after that check, is stabler than the cell's lowest H⁺ at the edge in one of them in DD-PBE0 and HISS, and in none in r²SCAN or HSE06. With no bar set, H⁻'s filled level there (at the 50 or so sites where it stood out from the valence band) was on average 27% shallower in HSE06 than a measured state that grows with H but may be OH's, and 3 to 6% deeper in HISS and DD-PBE0. Five of hydrogen's harmonic wavenumbers in crystalline ZnO and In₂O₃ were 5.3% from measured ones in r²SCAN (root mean square, with the stretches' anharmonicity taken out), which just misses our bar of 5%. HSE06's gap of amorphous InGaZnO₄ is 21% under measured ones, and DD-PBE0's and HISS's are 8 to 9% over."}], "members": [{"member": "In:Ga:Zn = 1:1:1, in cells of 168 atoms, cooled at 10 K/ps", "note": "Over 62 of 64 sites, with a standard error of about 0.03. At 23 of those 62 sites it rests on a form that is shallow in r²SCAN, with a filled level over the conduction edge or within 0.3 eV of it, and half or more of such forms ionised in a larger cell.", "r²SCAN": 0.87, "HSE06": 0.68, "DD-PBE0": 0.29, "HISS": 0.39, "HSE06, relaxed": 0.64}, {"member": "In:Sn:Zn = 1:1:1, in cells of 150 atoms, cooled at 30 K/ps", "note": "Over 16 of 18 sites, with a standard error of about 0.05. At 6 of those 16 sites it rests on a form that is shallow in r²SCAN, with a filled level over the conduction edge or within 0.3 eV of it, and half or more of such forms ionised in a larger cell of an In–Ga–Zn oxide.", "r²SCAN": 1.07, "HSE06": 0.89, "DD-PBE0": 0.57, "HISS": 0.51, "HSE06, relaxed": 0.85}], "agreement": {"margin": 0.07, "all methods": {"on_each_member's_sign": {"agree": 2, "disagree": 0}, "on_each_pair's_order": {"agree": 1, "disagree": 0}}, "HSE06 against r²SCAN": {"on_each_member's_sign": {"agree": 2, "disagree": 0}, "on_each_pair's_order": {"agree": 1, "disagree": 0}, "mean_difference": -0.185, "mean_absolute_difference_as_percent_of_the_mean_size": 19.1, "mean_absolute_difference_in_changes_between_members_as_percent_of_their_mean_size": 5.0}, "DD-PBE0 against r²SCAN": {"on_each_member's_sign": {"agree": 2, "disagree": 0}, "on_each_pair's_order": {"agree": 1, "disagree": 0}, "mean_difference": -0.54, "mean_absolute_difference_as_percent_of_the_mean_size": 55.7, "mean_absolute_difference_in_changes_between_members_as_percent_of_their_mean_size": 40.0}, "HISS against r²SCAN": {"on_each_member's_sign": {"agree": 2, "disagree": 0}, "on_each_pair's_order": {"agree": 1, "disagree": 0}, "mean_difference": -0.52, "mean_absolute_difference_as_percent_of_the_mean_size": 53.6, "mean_absolute_difference_in_changes_between_members_as_percent_of_their_mean_size": 40.0}, "HSE06, relaxed against r²SCAN": {"on_each_member's_sign": {"agree": 2, "disagree": 0}, "on_each_pair's_order": {"agree": 1, "disagree": 0}, "mean_difference": -0.225, "mean_absolute_difference_as_percent_of_the_mean_size": 23.2, "mean_absolute_difference_in_changes_between_members_as_percent_of_their_mean_size": 5.0}}}, {"quantity": "the mean over sites of the level (+1/−1) from the conduction edge once each charge has made the most downhill of its lowest few hops, if any, in eV", "methods_and_checks": [{"for": ["In:Ga:Zn = 1:1:1, in cells of 168 atoms, cooled at 10 K/ps"], "about": "Plane-wave PAW DFT, in periodic amorphous cells of about 72 metal atoms that a learned potential quenched and r²SCAN relaxed. r²SCAN found the structures, and the hybrids are single points there. DD-PBE0 has 1/ε∞ of exact exchange, and HISS is a double range-separated hybrid. \"HSE06, relaxed\" is no single point, but has each structure converged again in HSE06. At each charge DFT relaxed starting structures about the site, and for a full shell that stayed there a learned potential proposed more. The lowest form at the site was taken, which needn't be the lowest in the cell. Where hops were searched, it then settled, step by step, into any lower minimum that it reaches with its electrons kept, either over less than 0.2 eV or, if that minimum is no hop away, by a way no higher than its lowest hop. Values are for the settled form unless they say otherwise. H was searched throughout one sphere, of radius 3.5 Å about an O, so its forms lie at different places. At +1 it's a hydroxyl. At −1 it was searched as H⁻ on metal, and separately as a hydroxyl beside two electrons that metals trap within 4.2 Å of the H, and a level takes the lower of those in each method unless it says otherwise. That second search mostly began by drawing two metals together as the O between them made way. It had no learned potential, hops or settling, so how fast its form arises is unknown, and charge 0 wasn't started from it. A formation energy has the Fermi level at the conduction edge, counts O from ½O₂ and H from ½H₂ at rest, and has Kumagai and Oba's correction for a charge's images. A level (q/q′) is the Fermi level at which those charges tie. Levels are counted from the same method's conduction edge in the perfect cell, with its atoms at rest, so a negative one is in the gap and a positive one in the band. A site that has no such form, as one that traps nothing, has no value. Two sites of a cell that give the same values, as where they lead to one form, count once. The methods share their sites, so they can agree on a difference that is only the sites' scatter, and the margin is only about one standard error of a difference. From each method's conduction edge, 29 levels lay on average 0.57 eV higher in r²SCAN than in the RPA with G₀W₀'s edge, and 0.40 higher in HSE06 (19 and 14% of G₀W₀'s gap). DD-PBE0's and HISS's differed from the RPA's by 2 and 5% of it (root mean squares), though their gaps are 17% wider. In a larger sample r²SCAN's offset from the RPA was about 60% greater in Ga₂O₃ than in In-rich films, and HSE06's 35% (from seven and eight levels), so both probably understate a fall in levels with Ga. Shallow forms may ionise in a larger cell, and are commonest in films with little Ga. We found no measured thermodynamic level or formation energy of this defect in an amorphous film, so those and their trends with composition are unchecked. r²SCAN and HSE06 make H a shallow donor in crystalline ZnO, In₂O₃ and β-Ga₂O₃, as H or muonium is observed to be, while DD-PBE0 and HISS put its (+1/−1) level 0.3 eV under β-Ga₂O₃'s conduction edge. In dense amorphous InGaZnO₄ each method makes the lowest H⁺ stabler than the lowest H⁻ up to the conduction edge, in all eight cells, and in HSE06 no neutral atom was stable at any of 58 sites, as measured carriers and muons imply. A hydroxyl beside two trapped electrons, which was searched after that check, is stabler than the cell's lowest H⁺ at the edge in one of them in DD-PBE0 and HISS, and in none in r²SCAN or HSE06. With no bar set, H⁻'s filled level there (at the 50 or so sites where it stood out from the valence band) was on average 27% shallower in HSE06 than a measured state that grows with H but may be OH's, and 3 to 6% deeper in HISS and DD-PBE0. Five of hydrogen's harmonic wavenumbers in crystalline ZnO and In₂O₃ were 5.3% from measured ones in r²SCAN (root mean square, with the stretches' anharmonicity taken out), which just misses our bar of 5%. HSE06's gap of amorphous InGaZnO₄ is 21% under measured ones, and DD-PBE0's and HISS's are 8 to 9% over."}, {"for": ["In:Sn:Zn = 1:1:1, in cells of 150 atoms, cooled at 30 K/ps"], "about": "Plane-wave PAW DFT, in periodic amorphous cells of 52 to 72 metal atoms that a learned potential quenched and r²SCAN relaxed. r²SCAN found the structures, and the hybrids are single points there. DD-PBE0 has 1/ε∞ of exact exchange, and HISS is a double range-separated hybrid. \"HSE06, relaxed\" is no single point, but has each structure converged again in HSE06. At each charge DFT relaxed starting structures about the site, and for a full shell that stayed there a learned potential proposed more. The lowest form at the site was taken, which needn't be the lowest in the cell. Where hops were searched, it then settled, step by step, into any lower minimum that it reaches with its electrons kept, either over less than 0.2 eV or, if that minimum is no hop away, by a way no higher than its lowest hop. Values are for the settled form unless they say otherwise. H was searched throughout one sphere, of radius 3.5 Å about an O, so its forms lie at different places. At +1 it's a hydroxyl. At −1 it was searched as H⁻ on metal, and separately as a hydroxyl beside two electrons that metals trap within 4.2 Å of the H, and a level takes the lower of those in each method unless it says otherwise. That second search mostly began by drawing two metals together as the O between them made way, or by making room for a lone pair on any Sn, Sb or Ge. It had no learned potential, hops or settling, so how fast its form arises is unknown, and charge 0 wasn't started from it. A formation energy has the Fermi level at the conduction edge, counts O from ½O₂ and H from ½H₂ at rest, and has Kumagai and Oba's correction for a charge's images. A level (q/q′) is the Fermi level at which those charges tie. Levels are counted from the same method's conduction edge in the perfect cell, with its atoms at rest, so a negative one is in the gap and a positive one in the band. A site that has no such form, as one that traps nothing, has no value. Two sites of a cell that give the same values, as where they lead to one form, count once. The methods share their sites, so they can agree on a difference that is only the sites' scatter, and the margin is only about one standard error of a difference. A random sample of defects was repeated, across some tens of amorphous oxides of In or Sn with various other cations. From each method's conduction edge, 136 levels lay on average 0.53 eV higher in r²SCAN than in the RPA with G₀W₀'s edge, and 0.38 higher in HSE06 (20 and 14% of G₀W₀'s gap). DD-PBE0's and HISS's differed from the RPA's by 2 and 4% of it (root mean squares), though their gaps are 19 and 23% wider. None of those was a one-electron level, or that of a hydroxyl's own search. Shallow forms may ionise in a larger cell. Nothing that this method gives for defects in this film has been checked against measurements. Against six measured amorphous oxides with Sn or Mg, HSE06's gaps were on average 31% too narrow, and HISS's and DD-PBE0's 12 and 15% off (root mean squares). What follows is of the same method in oxides of In, Ga and Zn alone. We found no measured thermodynamic level or formation energy of this defect in an amorphous film, so those and their trends with composition are unchecked. r²SCAN and HSE06 make H a shallow donor in crystalline ZnO, In₂O₃ and β-Ga₂O₃, as H or muonium is observed to be, while DD-PBE0 and HISS put its (+1/−1) level 0.3 eV under β-Ga₂O₃'s conduction edge. In dense amorphous InGaZnO₄ each method makes the lowest H⁺ stabler than the lowest H⁻ up to the conduction edge, in all eight cells, and in HSE06 no neutral atom was stable at any of 58 sites, as measured carriers and muons imply. A hydroxyl beside two trapped electrons, which was searched after that check, is stabler than the cell's lowest H⁺ at the edge in one of them in DD-PBE0 and HISS, and in none in r²SCAN or HSE06. With no bar set, H⁻'s filled level there (at the 50 or so sites where it stood out from the valence band) was on average 27% shallower in HSE06 than a measured state that grows with H but may be OH's, and 3 to 6% deeper in HISS and DD-PBE0. Five of hydrogen's harmonic wavenumbers in crystalline ZnO and In₂O₃ were 5.3% from measured ones in r²SCAN (root mean square, with the stretches' anharmonicity taken out), which just misses our bar of 5%. HSE06's gap of amorphous InGaZnO₄ is 21% under measured ones, and DD-PBE0's and HISS's are 8 to 9% over."}], "members": [{"member": "In:Ga:Zn = 1:1:1, in cells of 168 atoms, cooled at 10 K/ps", "note": "Over 62 of 64 sites, with a standard error of about 0.03. At 23 of those 62 sites it rests on a form that is shallow in r²SCAN, with a filled level over the conduction edge or within 0.3 eV of it, and half or more of such forms ionised in a larger cell.", "r²SCAN": 0.88, "HSE06": 0.7, "DD-PBE0": 0.31, "HISS": 0.4, "HSE06, relaxed": 0.66}, {"member": "In:Sn:Zn = 1:1:1, in cells of 150 atoms, cooled at 30 K/ps", "note": "Over 16 of 18 sites, with a standard error of about 0.06. At 6 of those 16 sites it rests on a form that is shallow in r²SCAN, with a filled level over the conduction edge or within 0.3 eV of it, and half or more of such forms ionised in a larger cell of an In–Ga–Zn oxide.", "r²SCAN": 1.1, "HSE06": 0.92, "DD-PBE0": 0.59, "HISS": 0.54, "HSE06, relaxed": 0.87}], "agreement": {"margin": 0.08, "all methods": {"on_each_member's_sign": {"agree": 2, "disagree": 0}, "on_each_pair's_order": {"agree": 1, "disagree": 0}}, "HSE06 against r²SCAN": {"on_each_member's_sign": {"agree": 2, "disagree": 0}, "on_each_pair's_order": {"agree": 1, "disagree": 0}, "mean_difference": -0.18, "mean_absolute_difference_as_percent_of_the_mean_size": 18.2, "mean_absolute_difference_in_changes_between_members_as_percent_of_their_mean_size": 0.0}, "DD-PBE0 against r²SCAN": {"on_each_member's_sign": {"agree": 2, "disagree": 0}, "on_each_pair's_order": {"agree": 1, "disagree": 0}, "mean_difference": -0.54, "mean_absolute_difference_as_percent_of_the_mean_size": 54.5, "mean_absolute_difference_in_changes_between_members_as_percent_of_their_mean_size": 27.3}, "HISS against r²SCAN": {"on_each_member's_sign": {"agree": 2, "disagree": 0}, "on_each_pair's_order": {"agree": 1, "disagree": 0}, "mean_difference": -0.52, "mean_absolute_difference_as_percent_of_the_mean_size": 52.5, "mean_absolute_difference_in_changes_between_members_as_percent_of_their_mean_size": 36.4}, "HSE06, relaxed against r²SCAN": {"on_each_member's_sign": {"agree": 2, "disagree": 0}, "on_each_pair's_order": {"agree": 1, "disagree": 0}, "mean_difference": -0.225, "mean_absolute_difference_as_percent_of_the_mean_size": 22.7, "mean_absolute_difference_in_changes_between_members_as_percent_of_their_mean_size": 4.5}}}, {"quantity": "the mean over sites of the formation energy at charge +1, in eV", "methods_and_checks": [{"for": ["In:Ga:Zn = 1:1:1, in cells of 168 atoms, cooled at 10 K/ps"], "about": "Plane-wave PAW DFT, in periodic amorphous cells of about 72 metal atoms that a learned potential quenched and r²SCAN relaxed. r²SCAN found the structures, and the hybrids are single points there. DD-PBE0 has 1/ε∞ of exact exchange, and HISS is a double range-separated hybrid. \"HSE06, relaxed\" is no single point, but has each structure converged again in HSE06. At each charge DFT relaxed starting structures about the site, and for a full shell that stayed there a learned potential proposed more. The lowest form at the site was taken, which needn't be the lowest in the cell. Where hops were searched, it then settled, step by step, into any lower minimum that it reaches with its electrons kept, either over less than 0.2 eV or, if that minimum is no hop away, by a way no higher than its lowest hop. Values are for the settled form unless they say otherwise. H was searched throughout one sphere, of radius 3.5 Å about an O, so its forms lie at different places. At +1 it's a hydroxyl. At −1 it was searched as H⁻ on metal, and separately as a hydroxyl beside two electrons that metals trap within 4.2 Å of the H, and a level takes the lower of those in each method unless it says otherwise. That second search mostly began by drawing two metals together as the O between them made way. It had no learned potential, hops or settling, so how fast its form arises is unknown, and charge 0 wasn't started from it. A formation energy has the Fermi level at the conduction edge, counts O from ½O₂ and H from ½H₂ at rest, and has Kumagai and Oba's correction for a charge's images. A level (q/q′) is the Fermi level at which those charges tie. Levels are counted from the same method's conduction edge in the perfect cell, with its atoms at rest, so a negative one is in the gap and a positive one in the band. A site that has no such form, as one that traps nothing, has no value. Two sites of a cell that give the same values, as where they lead to one form, count once. The methods share their sites, so they can agree on a difference that is only the sites' scatter, and the margin is only about one standard error of a difference. From each method's conduction edge, 29 levels lay on average 0.57 eV higher in r²SCAN than in the RPA with G₀W₀'s edge, and 0.40 higher in HSE06 (19 and 14% of G₀W₀'s gap). DD-PBE0's and HISS's differed from the RPA's by 2 and 5% of it (root mean squares), though their gaps are 17% wider. In a larger sample r²SCAN's offset from the RPA was about 60% greater in Ga₂O₃ than in In-rich films, and HSE06's 35% (from seven and eight levels), so both probably understate a fall in levels with Ga. Shallow forms may ionise in a larger cell, and are commonest in films with little Ga. We found no measured thermodynamic level or formation energy of this defect in an amorphous film, so those and their trends with composition are unchecked. r²SCAN and HSE06 make H a shallow donor in crystalline ZnO, In₂O₃ and β-Ga₂O₃, as H or muonium is observed to be, while DD-PBE0 and HISS put its (+1/−1) level 0.3 eV under β-Ga₂O₃'s conduction edge. In dense amorphous InGaZnO₄ each method makes the lowest H⁺ stabler than the lowest H⁻ up to the conduction edge, in all eight cells, and in HSE06 no neutral atom was stable at any of 58 sites, as measured carriers and muons imply. A hydroxyl beside two trapped electrons, which was searched after that check, is stabler than the cell's lowest H⁺ at the edge in one of them in DD-PBE0 and HISS, and in none in r²SCAN or HSE06. With no bar set, H⁻'s filled level there (at the 50 or so sites where it stood out from the valence band) was on average 27% shallower in HSE06 than a measured state that grows with H but may be OH's, and 3 to 6% deeper in HISS and DD-PBE0. Five of hydrogen's harmonic wavenumbers in crystalline ZnO and In₂O₃ were 5.3% from measured ones in r²SCAN (root mean square, with the stretches' anharmonicity taken out), which just misses our bar of 5%. HSE06's gap of amorphous InGaZnO₄ is 21% under measured ones, and DD-PBE0's and HISS's are 8 to 9% over."}, {"for": ["In:Sn:Zn = 1:1:1, in cells of 150 atoms, cooled at 30 K/ps"], "about": "Plane-wave PAW DFT, in periodic amorphous cells of 52 to 72 metal atoms that a learned potential quenched and r²SCAN relaxed. r²SCAN found the structures, and the hybrids are single points there. DD-PBE0 has 1/ε∞ of exact exchange, and HISS is a double range-separated hybrid. \"HSE06, relaxed\" is no single point, but has each structure converged again in HSE06. At each charge DFT relaxed starting structures about the site, and for a full shell that stayed there a learned potential proposed more. The lowest form at the site was taken, which needn't be the lowest in the cell. Where hops were searched, it then settled, step by step, into any lower minimum that it reaches with its electrons kept, either over less than 0.2 eV or, if that minimum is no hop away, by a way no higher than its lowest hop. Values are for the settled form unless they say otherwise. H was searched throughout one sphere, of radius 3.5 Å about an O, so its forms lie at different places. At +1 it's a hydroxyl. At −1 it was searched as H⁻ on metal, and separately as a hydroxyl beside two electrons that metals trap within 4.2 Å of the H, and a level takes the lower of those in each method unless it says otherwise. That second search mostly began by drawing two metals together as the O between them made way, or by making room for a lone pair on any Sn, Sb or Ge. It had no learned potential, hops or settling, so how fast its form arises is unknown, and charge 0 wasn't started from it. A formation energy has the Fermi level at the conduction edge, counts O from ½O₂ and H from ½H₂ at rest, and has Kumagai and Oba's correction for a charge's images. A level (q/q′) is the Fermi level at which those charges tie. Levels are counted from the same method's conduction edge in the perfect cell, with its atoms at rest, so a negative one is in the gap and a positive one in the band. A site that has no such form, as one that traps nothing, has no value. Two sites of a cell that give the same values, as where they lead to one form, count once. The methods share their sites, so they can agree on a difference that is only the sites' scatter, and the margin is only about one standard error of a difference. A random sample of defects was repeated, across some tens of amorphous oxides of In or Sn with various other cations. From each method's conduction edge, 136 levels lay on average 0.53 eV higher in r²SCAN than in the RPA with G₀W₀'s edge, and 0.38 higher in HSE06 (20 and 14% of G₀W₀'s gap). DD-PBE0's and HISS's differed from the RPA's by 2 and 4% of it (root mean squares), though their gaps are 19 and 23% wider. None of those was a one-electron level, or that of a hydroxyl's own search. Shallow forms may ionise in a larger cell. Nothing that this method gives for defects in this film has been checked against measurements. Against six measured amorphous oxides with Sn or Mg, HSE06's gaps were on average 31% too narrow, and HISS's and DD-PBE0's 12 and 15% off (root mean squares). What follows is of the same method in oxides of In, Ga and Zn alone. We found no measured thermodynamic level or formation energy of this defect in an amorphous film, so those and their trends with composition are unchecked. r²SCAN and HSE06 make H a shallow donor in crystalline ZnO, In₂O₃ and β-Ga₂O₃, as H or muonium is observed to be, while DD-PBE0 and HISS put its (+1/−1) level 0.3 eV under β-Ga₂O₃'s conduction edge. In dense amorphous InGaZnO₄ each method makes the lowest H⁺ stabler than the lowest H⁻ up to the conduction edge, in all eight cells, and in HSE06 no neutral atom was stable at any of 58 sites, as measured carriers and muons imply. A hydroxyl beside two trapped electrons, which was searched after that check, is stabler than the cell's lowest H⁺ at the edge in one of them in DD-PBE0 and HISS, and in none in r²SCAN or HSE06. With no bar set, H⁻'s filled level there (at the 50 or so sites where it stood out from the valence band) was on average 27% shallower in HSE06 than a measured state that grows with H but may be OH's, and 3 to 6% deeper in HISS and DD-PBE0. Five of hydrogen's harmonic wavenumbers in crystalline ZnO and In₂O₃ were 5.3% from measured ones in r²SCAN (root mean square, with the stretches' anharmonicity taken out), which just misses our bar of 5%. HSE06's gap of amorphous InGaZnO₄ is 21% under measured ones, and DD-PBE0's and HISS's are 8 to 9% over."}], "members": [{"member": "In:Ga:Zn = 1:1:1, in cells of 168 atoms, cooled at 10 K/ps", "note": "Over 60 of 64 sites, with a standard error of about 0.03.", "r²SCAN": -0.93, "HSE06": -0.75, "DD-PBE0": -0.36, "HISS": -0.43, "HSE06, relaxed": -0.71}, {"member": "In:Sn:Zn = 1:1:1, in cells of 150 atoms, cooled at 30 K/ps", "note": "Over 18 of 18 sites, with a standard error of about 0.04.", "r²SCAN": -1.22, "HSE06": -1.08, "DD-PBE0": -0.76, "HISS": -0.72, "HSE06, relaxed": -1.03}], "agreement": {"margin": 0.05, "all methods": {"on_each_member's_sign": {"agree": 2, "disagree": 0}, "on_each_pair's_order": {"agree": 1, "disagree": 0}}, "HSE06 against r²SCAN": {"on_each_member's_sign": {"agree": 2, "disagree": 0}, "on_each_pair's_order": {"agree": 1, "disagree": 0}, "mean_difference": 0.16, "mean_absolute_difference_as_percent_of_the_mean_size": 14.9, "mean_absolute_difference_in_changes_between_members_as_percent_of_their_mean_size": 13.8}, "DD-PBE0 against r²SCAN": {"on_each_member's_sign": {"agree": 2, "disagree": 0}, "on_each_pair's_order": {"agree": 1, "disagree": 0}, "mean_difference": 0.515, "mean_absolute_difference_as_percent_of_the_mean_size": 47.9, "mean_absolute_difference_in_changes_between_members_as_percent_of_their_mean_size": 37.9}, "HISS against r²SCAN": {"on_each_member's_sign": {"agree": 2, "disagree": 0}, "on_each_pair's_order": {"agree": 1, "disagree": 0}, "mean_difference": 0.5, "mean_absolute_difference_as_percent_of_the_mean_size": 46.5, "mean_absolute_difference_in_changes_between_members_as_percent_of_their_mean_size": 0.0}, "HSE06, relaxed against r²SCAN": {"on_each_member's_sign": {"agree": 2, "disagree": 0}, "on_each_pair's_order": {"agree": 1, "disagree": 0}, "mean_difference": 0.205, "mean_absolute_difference_as_percent_of_the_mean_size": 19.1, "mean_absolute_difference_in_changes_between_members_as_percent_of_their_mean_size": 10.3}}}, {"quantity": "the mean over sites of the formation energy at charge −1, in eV", "methods_and_checks": [{"for": ["In:Ga:Zn = 1:1:1, in cells of 168 atoms, cooled at 10 K/ps"], "about": "Plane-wave PAW DFT, in periodic amorphous cells of about 72 metal atoms that a learned potential quenched and r²SCAN relaxed. r²SCAN found the structures, and the hybrids are single points there. DD-PBE0 has 1/ε∞ of exact exchange, and HISS is a double range-separated hybrid. \"HSE06, relaxed\" is no single point, but has each structure converged again in HSE06. At each charge DFT relaxed starting structures about the site, and for a full shell that stayed there a learned potential proposed more. The lowest form at the site was taken, which needn't be the lowest in the cell. Where hops were searched, it then settled, step by step, into any lower minimum that it reaches with its electrons kept, either over less than 0.2 eV or, if that minimum is no hop away, by a way no higher than its lowest hop. Values are for the settled form unless they say otherwise. H was searched throughout one sphere, of radius 3.5 Å about an O, so its forms lie at different places. At +1 it's a hydroxyl. At −1 it was searched as H⁻ on metal, and separately as a hydroxyl beside two electrons that metals trap within 4.2 Å of the H, and a level takes the lower of those in each method unless it says otherwise. That second search mostly began by drawing two metals together as the O between them made way. It had no learned potential, hops or settling, so how fast its form arises is unknown, and charge 0 wasn't started from it. A formation energy has the Fermi level at the conduction edge, counts O from ½O₂ and H from ½H₂ at rest, and has Kumagai and Oba's correction for a charge's images. A level (q/q′) is the Fermi level at which those charges tie. Levels are counted from the same method's conduction edge in the perfect cell, with its atoms at rest, so a negative one is in the gap and a positive one in the band. A site that has no such form, as one that traps nothing, has no value. Two sites of a cell that give the same values, as where they lead to one form, count once. The methods share their sites, so they can agree on a difference that is only the sites' scatter, and the margin is only about one standard error of a difference. From each method's conduction edge, 29 levels lay on average 0.57 eV higher in r²SCAN than in the RPA with G₀W₀'s edge, and 0.40 higher in HSE06 (19 and 14% of G₀W₀'s gap). DD-PBE0's and HISS's differed from the RPA's by 2 and 5% of it (root mean squares), though their gaps are 17% wider. In a larger sample r²SCAN's offset from the RPA was about 60% greater in Ga₂O₃ than in In-rich films, and HSE06's 35% (from seven and eight levels), so both probably understate a fall in levels with Ga. Shallow forms may ionise in a larger cell, and are commonest in films with little Ga. We found no measured thermodynamic level or formation energy of this defect in an amorphous film, so those and their trends with composition are unchecked. r²SCAN and HSE06 make H a shallow donor in crystalline ZnO, In₂O₃ and β-Ga₂O₃, as H or muonium is observed to be, while DD-PBE0 and HISS put its (+1/−1) level 0.3 eV under β-Ga₂O₃'s conduction edge. In dense amorphous InGaZnO₄ each method makes the lowest H⁺ stabler than the lowest H⁻ up to the conduction edge, in all eight cells, and in HSE06 no neutral atom was stable at any of 58 sites, as measured carriers and muons imply. A hydroxyl beside two trapped electrons, which was searched after that check, is stabler than the cell's lowest H⁺ at the edge in one of them in DD-PBE0 and HISS, and in none in r²SCAN or HSE06. With no bar set, H⁻'s filled level there (at the 50 or so sites where it stood out from the valence band) was on average 27% shallower in HSE06 than a measured state that grows with H but may be OH's, and 3 to 6% deeper in HISS and DD-PBE0. Five of hydrogen's harmonic wavenumbers in crystalline ZnO and In₂O₃ were 5.3% from measured ones in r²SCAN (root mean square, with the stretches' anharmonicity taken out), which just misses our bar of 5%. HSE06's gap of amorphous InGaZnO₄ is 21% under measured ones, and DD-PBE0's and HISS's are 8 to 9% over."}, {"for": ["In:Sn:Zn = 1:1:1, in cells of 150 atoms, cooled at 30 K/ps"], "about": "Plane-wave PAW DFT, in periodic amorphous cells of 52 to 72 metal atoms that a learned potential quenched and r²SCAN relaxed. r²SCAN found the structures, and the hybrids are single points there. DD-PBE0 has 1/ε∞ of exact exchange, and HISS is a double range-separated hybrid. \"HSE06, relaxed\" is no single point, but has each structure converged again in HSE06. At each charge DFT relaxed starting structures about the site, and for a full shell that stayed there a learned potential proposed more. The lowest form at the site was taken, which needn't be the lowest in the cell. Where hops were searched, it then settled, step by step, into any lower minimum that it reaches with its electrons kept, either over less than 0.2 eV or, if that minimum is no hop away, by a way no higher than its lowest hop. Values are for the settled form unless they say otherwise. H was searched throughout one sphere, of radius 3.5 Å about an O, so its forms lie at different places. At +1 it's a hydroxyl. At −1 it was searched as H⁻ on metal, and separately as a hydroxyl beside two electrons that metals trap within 4.2 Å of the H, and a level takes the lower of those in each method unless it says otherwise. That second search mostly began by drawing two metals together as the O between them made way, or by making room for a lone pair on any Sn, Sb or Ge. It had no learned potential, hops or settling, so how fast its form arises is unknown, and charge 0 wasn't started from it. A formation energy has the Fermi level at the conduction edge, counts O from ½O₂ and H from ½H₂ at rest, and has Kumagai and Oba's correction for a charge's images. A level (q/q′) is the Fermi level at which those charges tie. Levels are counted from the same method's conduction edge in the perfect cell, with its atoms at rest, so a negative one is in the gap and a positive one in the band. A site that has no such form, as one that traps nothing, has no value. Two sites of a cell that give the same values, as where they lead to one form, count once. The methods share their sites, so they can agree on a difference that is only the sites' scatter, and the margin is only about one standard error of a difference. A random sample of defects was repeated, across some tens of amorphous oxides of In or Sn with various other cations. From each method's conduction edge, 136 levels lay on average 0.53 eV higher in r²SCAN than in the RPA with G₀W₀'s edge, and 0.38 higher in HSE06 (20 and 14% of G₀W₀'s gap). DD-PBE0's and HISS's differed from the RPA's by 2 and 4% of it (root mean squares), though their gaps are 19 and 23% wider. None of those was a one-electron level, or that of a hydroxyl's own search. Shallow forms may ionise in a larger cell. Nothing that this method gives for defects in this film has been checked against measurements. Against six measured amorphous oxides with Sn or Mg, HSE06's gaps were on average 31% too narrow, and HISS's and DD-PBE0's 12 and 15% off (root mean squares). What follows is of the same method in oxides of In, Ga and Zn alone. We found no measured thermodynamic level or formation energy of this defect in an amorphous film, so those and their trends with composition are unchecked. r²SCAN and HSE06 make H a shallow donor in crystalline ZnO, In₂O₃ and β-Ga₂O₃, as H or muonium is observed to be, while DD-PBE0 and HISS put its (+1/−1) level 0.3 eV under β-Ga₂O₃'s conduction edge. In dense amorphous InGaZnO₄ each method makes the lowest H⁺ stabler than the lowest H⁻ up to the conduction edge, in all eight cells, and in HSE06 no neutral atom was stable at any of 58 sites, as measured carriers and muons imply. A hydroxyl beside two trapped electrons, which was searched after that check, is stabler than the cell's lowest H⁺ at the edge in one of them in DD-PBE0 and HISS, and in none in r²SCAN or HSE06. With no bar set, H⁻'s filled level there (at the 50 or so sites where it stood out from the valence band) was on average 27% shallower in HSE06 than a measured state that grows with H but may be OH's, and 3 to 6% deeper in HISS and DD-PBE0. Five of hydrogen's harmonic wavenumbers in crystalline ZnO and In₂O₃ were 5.3% from measured ones in r²SCAN (root mean square, with the stretches' anharmonicity taken out), which just misses our bar of 5%. HSE06's gap of amorphous InGaZnO₄ is 21% under measured ones, and DD-PBE0's and HISS's are 8 to 9% over."}], "members": [{"member": "In:Ga:Zn = 1:1:1, in cells of 168 atoms, cooled at 10 K/ps", "note": "Over 61 of 64 sites, with a standard error of about 0.05. At 23 of those 61 sites it rests on a form that is shallow in r²SCAN, with a filled level over the conduction edge or within 0.3 eV of it, and half or more of such forms ionised in a larger cell.", "r²SCAN": 0.82, "HSE06": 0.62, "DD-PBE0": 0.23, "HISS": 0.36, "HSE06, relaxed": 0.58}, {"member": "In:Sn:Zn = 1:1:1, in cells of 150 atoms, cooled at 30 K/ps", "note": "Over 16 of 18 sites, with a standard error of about 0.12. At 6 of those 16 sites it rests on a form that is shallow in r²SCAN, with a filled level over the conduction edge or within 0.3 eV of it, and half or more of such forms ionised in a larger cell of an In–Ga–Zn oxide.", "r²SCAN": 0.93, "HSE06": 0.72, "DD-PBE0": 0.39, "HISS": 0.33, "HSE06, relaxed": 0.68}], "agreement": {"margin": 0.16, "all methods": {"on_each_member's_sign": {"agree": 2, "disagree": 0}, "on_each_pair's_order": {"agree": 0, "disagree": 0, "too_close_to_tell": 1}}, "HSE06 against r²SCAN": {"on_each_member's_sign": {"agree": 2, "disagree": 0}, "on_each_pair's_order": {"agree": 0, "disagree": 0, "too_close_to_tell": 1}, "mean_difference": -0.205, "mean_absolute_difference_as_percent_of_the_mean_size": 23.4, "mean_absolute_difference_in_changes_between_members_as_percent_of_their_mean_size": null}, "DD-PBE0 against r²SCAN": {"on_each_member's_sign": {"agree": 2, "disagree": 0}, "on_each_pair's_order": {"agree": 0, "disagree": 0, "too_close_to_tell": 1}, "mean_difference": -0.565, "mean_absolute_difference_as_percent_of_the_mean_size": 64.6, "mean_absolute_difference_in_changes_between_members_as_percent_of_their_mean_size": null}, "HISS against r²SCAN": {"on_each_member's_sign": {"agree": 2, "disagree": 0}, "on_each_pair's_order": {"agree": 0, "disagree": 0, "too_close_to_tell": 1}, "mean_difference": -0.53, "mean_absolute_difference_as_percent_of_the_mean_size": 60.6, "mean_absolute_difference_in_changes_between_members_as_percent_of_their_mean_size": null}, "HSE06, relaxed against r²SCAN": {"on_each_member's_sign": {"agree": 2, "disagree": 0}, "on_each_pair's_order": {"agree": 0, "disagree": 0, "too_close_to_tell": 1}, "mean_difference": -0.245, "mean_absolute_difference_as_percent_of_the_mean_size": 28.0, "mean_absolute_difference_in_changes_between_members_as_percent_of_their_mean_size": null}}}, {"quantity": "the mean over sites of the highest filled Kohn–Sham level with over 8% on H, where that is near or over the valence edge, at charge −1, from the conduction edge, in eV", "methods_and_checks": [{"for": ["In:Ga:Zn = 1:1:1, in cells of 168 atoms, cooled at 10 K/ps"], "about": "Plane-wave PAW DFT, in periodic amorphous cells of about 72 metal atoms that a learned potential quenched and r²SCAN relaxed. r²SCAN found the structures, and the hybrids are single points there. DD-PBE0 has 1/ε∞ of exact exchange, and HISS is a double range-separated hybrid. \"HSE06, relaxed\" is no single point, but has each structure converged again in HSE06. At each charge DFT relaxed starting structures about the site, and for a full shell that stayed there a learned potential proposed more. The lowest form at the site was taken, which needn't be the lowest in the cell. Where hops were searched, it then settled, step by step, into any lower minimum that it reaches with its electrons kept, either over less than 0.2 eV or, if that minimum is no hop away, by a way no higher than its lowest hop. Values are for the settled form unless they say otherwise. H was searched throughout one sphere, of radius 3.5 Å about an O, so its forms lie at different places. At +1 it's a hydroxyl. At −1 it was searched as H⁻ on metal, and separately as a hydroxyl beside two electrons that metals trap within 4.2 Å of the H, and a level takes the lower of those in each method unless it says otherwise. That second search mostly began by drawing two metals together as the O between them made way. It had no learned potential, hops or settling, so how fast its form arises is unknown, and charge 0 wasn't started from it. A formation energy has the Fermi level at the conduction edge, counts O from ½O₂ and H from ½H₂ at rest, and has Kumagai and Oba's correction for a charge's images. A level (q/q′) is the Fermi level at which those charges tie. Levels are counted from the same method's conduction edge in the perfect cell, with its atoms at rest, so a negative one is in the gap and a positive one in the band. A site that has no such form, as one that traps nothing, has no value. Two sites of a cell that give the same values, as where they lead to one form, count once. The methods share their sites, so they can agree on a difference that is only the sites' scatter, and the margin is only about one standard error of a difference. From each method's conduction edge, 29 levels lay on average 0.57 eV higher in r²SCAN than in the RPA with G₀W₀'s edge, and 0.40 higher in HSE06 (19 and 14% of G₀W₀'s gap). DD-PBE0's and HISS's differed from the RPA's by 2 and 5% of it (root mean squares), though their gaps are 17% wider. In a larger sample r²SCAN's offset from the RPA was about 60% greater in Ga₂O₃ than in In-rich films, and HSE06's 35% (from seven and eight levels), so both probably understate a fall in levels with Ga. Shallow forms may ionise in a larger cell, and are commonest in films with little Ga. We found no measured thermodynamic level or formation energy of this defect in an amorphous film, so those and their trends with composition are unchecked. r²SCAN and HSE06 make H a shallow donor in crystalline ZnO, In₂O₃ and β-Ga₂O₃, as H or muonium is observed to be, while DD-PBE0 and HISS put its (+1/−1) level 0.3 eV under β-Ga₂O₃'s conduction edge. In dense amorphous InGaZnO₄ each method makes the lowest H⁺ stabler than the lowest H⁻ up to the conduction edge, in all eight cells, and in HSE06 no neutral atom was stable at any of 58 sites, as measured carriers and muons imply. A hydroxyl beside two trapped electrons, which was searched after that check, is stabler than the cell's lowest H⁺ at the edge in one of them in DD-PBE0 and HISS, and in none in r²SCAN or HSE06. With no bar set, H⁻'s filled level there (at the 50 or so sites where it stood out from the valence band) was on average 27% shallower in HSE06 than a measured state that grows with H but may be OH's, and 3 to 6% deeper in HISS and DD-PBE0. Five of hydrogen's harmonic wavenumbers in crystalline ZnO and In₂O₃ were 5.3% from measured ones in r²SCAN (root mean square, with the stretches' anharmonicity taken out), which just misses our bar of 5%. HSE06's gap of amorphous InGaZnO₄ is 21% under measured ones, and DD-PBE0's and HISS's are 8 to 9% over."}, {"for": ["In:Sn:Zn = 1:1:1, in cells of 150 atoms, cooled at 30 K/ps"], "about": "Plane-wave PAW DFT, in periodic amorphous cells of 52 to 72 metal atoms that a learned potential quenched and r²SCAN relaxed. r²SCAN found the structures, and the hybrids are single points there. DD-PBE0 has 1/ε∞ of exact exchange, and HISS is a double range-separated hybrid. \"HSE06, relaxed\" is no single point, but has each structure converged again in HSE06. At each charge DFT relaxed starting structures about the site, and for a full shell that stayed there a learned potential proposed more. The lowest form at the site was taken, which needn't be the lowest in the cell. Where hops were searched, it then settled, step by step, into any lower minimum that it reaches with its electrons kept, either over less than 0.2 eV or, if that minimum is no hop away, by a way no higher than its lowest hop. Values are for the settled form unless they say otherwise. H was searched throughout one sphere, of radius 3.5 Å about an O, so its forms lie at different places. At +1 it's a hydroxyl. At −1 it was searched as H⁻ on metal, and separately as a hydroxyl beside two electrons that metals trap within 4.2 Å of the H, and a level takes the lower of those in each method unless it says otherwise. That second search mostly began by drawing two metals together as the O between them made way, or by making room for a lone pair on any Sn, Sb or Ge. It had no learned potential, hops or settling, so how fast its form arises is unknown, and charge 0 wasn't started from it. A formation energy has the Fermi level at the conduction edge, counts O from ½O₂ and H from ½H₂ at rest, and has Kumagai and Oba's correction for a charge's images. A level (q/q′) is the Fermi level at which those charges tie. Levels are counted from the same method's conduction edge in the perfect cell, with its atoms at rest, so a negative one is in the gap and a positive one in the band. A site that has no such form, as one that traps nothing, has no value. Two sites of a cell that give the same values, as where they lead to one form, count once. The methods share their sites, so they can agree on a difference that is only the sites' scatter, and the margin is only about one standard error of a difference. A random sample of defects was repeated, across some tens of amorphous oxides of In or Sn with various other cations. From each method's conduction edge, 136 levels lay on average 0.53 eV higher in r²SCAN than in the RPA with G₀W₀'s edge, and 0.38 higher in HSE06 (20 and 14% of G₀W₀'s gap). DD-PBE0's and HISS's differed from the RPA's by 2 and 4% of it (root mean squares), though their gaps are 19 and 23% wider. None of those was a one-electron level, or that of a hydroxyl's own search. Shallow forms may ionise in a larger cell. Nothing that this method gives for defects in this film has been checked against measurements. Against six measured amorphous oxides with Sn or Mg, HSE06's gaps were on average 31% too narrow, and HISS's and DD-PBE0's 12 and 15% off (root mean squares). What follows is of the same method in oxides of In, Ga and Zn alone. We found no measured thermodynamic level or formation energy of this defect in an amorphous film, so those and their trends with composition are unchecked. r²SCAN and HSE06 make H a shallow donor in crystalline ZnO, In₂O₃ and β-Ga₂O₃, as H or muonium is observed to be, while DD-PBE0 and HISS put its (+1/−1) level 0.3 eV under β-Ga₂O₃'s conduction edge. In dense amorphous InGaZnO₄ each method makes the lowest H⁺ stabler than the lowest H⁻ up to the conduction edge, in all eight cells, and in HSE06 no neutral atom was stable at any of 58 sites, as measured carriers and muons imply. A hydroxyl beside two trapped electrons, which was searched after that check, is stabler than the cell's lowest H⁺ at the edge in one of them in DD-PBE0 and HISS, and in none in r²SCAN or HSE06. With no bar set, H⁻'s filled level there (at the 50 or so sites where it stood out from the valence band) was on average 27% shallower in HSE06 than a measured state that grows with H but may be OH's, and 3 to 6% deeper in HISS and DD-PBE0. Five of hydrogen's harmonic wavenumbers in crystalline ZnO and In₂O₃ were 5.3% from measured ones in r²SCAN (root mean square, with the stretches' anharmonicity taken out), which just misses our bar of 5%. HSE06's gap of amorphous InGaZnO₄ is 21% under measured ones, and DD-PBE0's and HISS's are 8 to 9% over."}], "members": [{"member": "In:Ga:Zn = 1:1:1, in cells of 168 atoms, cooled at 10 K/ps", "note": "Over 50 of 64 sites, with a standard error of about 0.03. It leaves out any site whose level is buried in the valence band in one of these methods, and so may be too shallow.", "HSE06": -2.05, "DD-PBE0": -2.98, "HISS": -2.87, "HSE06, relaxed": -2.1}, {"member": "In:Sn:Zn = 1:1:1, in cells of 150 atoms, cooled at 30 K/ps", "note": "Over 10 of 18 sites, with a standard error of about 0.06. It leaves out any site whose level is buried in the valence band in one of these methods, and so may be too shallow.", "r²SCAN": -0.78, "HSE06": -1.65, "DD-PBE0": -2.39, "HISS": -2.48, "HSE06, relaxed": -1.73}], "agreement": {"margin": 0.08, "all methods": {"on_each_member's_sign": {"agree": 2, "disagree": 0}, "on_each_pair's_order": {"agree": 1, "disagree": 0}}, "DD-PBE0 against HSE06": {"on_each_member's_sign": {"agree": 2, "disagree": 0}, "on_each_pair's_order": {"agree": 1, "disagree": 0}, "mean_difference": -0.835, "mean_absolute_difference_as_percent_of_the_mean_size": 45.1, "mean_absolute_difference_in_changes_between_members_as_percent_of_their_mean_size": 47.5}, "HISS against HSE06": {"on_each_member's_sign": {"agree": 2, "disagree": 0}, "on_each_pair's_order": {"agree": 1, "disagree": 0}, "mean_difference": -0.825, "mean_absolute_difference_as_percent_of_the_mean_size": 44.6, "mean_absolute_difference_in_changes_between_members_as_percent_of_their_mean_size": 2.5}, "HSE06, relaxed against HSE06": {"on_each_member's_sign": {"agree": 2, "disagree": 0}, "on_each_pair's_order": {"agree": 1, "disagree": 0}, "mean_difference": -0.065, "mean_absolute_difference_as_percent_of_the_mean_size": 3.5, "mean_absolute_difference_in_changes_between_members_as_percent_of_their_mean_size": 7.5}}}, {"quantity": "the mean over sites of the trapped electrons' Kohn–Sham level, where it's the highest filled one, at charge −1, from the conduction edge, in eV", "methods_and_checks": [{"for": ["In:Ga:Zn = 1:1:1, in cells of 168 atoms, cooled at 10 K/ps"], "about": "Plane-wave PAW DFT, in periodic amorphous cells of about 72 metal atoms that a learned potential quenched and r²SCAN relaxed. r²SCAN found the structures, and the hybrids are single points there. DD-PBE0 has 1/ε∞ of exact exchange, and HISS is a double range-separated hybrid. \"HSE06, relaxed\" is no single point, but has each structure converged again in HSE06. At each charge DFT relaxed starting structures about the site, and for a full shell that stayed there a learned potential proposed more. The lowest form at the site was taken, which needn't be the lowest in the cell. Where hops were searched, it then settled, step by step, into any lower minimum that it reaches with its electrons kept, either over less than 0.2 eV or, if that minimum is no hop away, by a way no higher than its lowest hop. Values are for the settled form unless they say otherwise. H was searched throughout one sphere, of radius 3.5 Å about an O, so its forms lie at different places. At +1 it's a hydroxyl. At −1 it was searched as H⁻ on metal, and separately as a hydroxyl beside two electrons that metals trap within 4.2 Å of the H, and a level takes the lower of those in each method unless it says otherwise. That second search mostly began by drawing two metals together as the O between them made way. It had no learned potential, hops or settling, so how fast its form arises is unknown, and charge 0 wasn't started from it. A formation energy has the Fermi level at the conduction edge, counts O from ½O₂ and H from ½H₂ at rest, and has Kumagai and Oba's correction for a charge's images. A level (q/q′) is the Fermi level at which those charges tie. Levels are counted from the same method's conduction edge in the perfect cell, with its atoms at rest, so a negative one is in the gap and a positive one in the band. A site that has no such form, as one that traps nothing, has no value. Two sites of a cell that give the same values, as where they lead to one form, count once. The methods share their sites, so they can agree on a difference that is only the sites' scatter, and the margin is only about one standard error of a difference. From each method's conduction edge, 29 levels lay on average 0.57 eV higher in r²SCAN than in the RPA with G₀W₀'s edge, and 0.40 higher in HSE06 (19 and 14% of G₀W₀'s gap). DD-PBE0's and HISS's differed from the RPA's by 2 and 5% of it (root mean squares), though their gaps are 17% wider. In a larger sample r²SCAN's offset from the RPA was about 60% greater in Ga₂O₃ than in In-rich films, and HSE06's 35% (from seven and eight levels), so both probably understate a fall in levels with Ga. Shallow forms may ionise in a larger cell, and are commonest in films with little Ga. We found no measured thermodynamic level or formation energy of this defect in an amorphous film, so those and their trends with composition are unchecked. r²SCAN and HSE06 make H a shallow donor in crystalline ZnO, In₂O₃ and β-Ga₂O₃, as H or muonium is observed to be, while DD-PBE0 and HISS put its (+1/−1) level 0.3 eV under β-Ga₂O₃'s conduction edge. In dense amorphous InGaZnO₄ each method makes the lowest H⁺ stabler than the lowest H⁻ up to the conduction edge, in all eight cells, and in HSE06 no neutral atom was stable at any of 58 sites, as measured carriers and muons imply. A hydroxyl beside two trapped electrons, which was searched after that check, is stabler than the cell's lowest H⁺ at the edge in one of them in DD-PBE0 and HISS, and in none in r²SCAN or HSE06. With no bar set, H⁻'s filled level there (at the 50 or so sites where it stood out from the valence band) was on average 27% shallower in HSE06 than a measured state that grows with H but may be OH's, and 3 to 6% deeper in HISS and DD-PBE0. Five of hydrogen's harmonic wavenumbers in crystalline ZnO and In₂O₃ were 5.3% from measured ones in r²SCAN (root mean square, with the stretches' anharmonicity taken out), which just misses our bar of 5%. HSE06's gap of amorphous InGaZnO₄ is 21% under measured ones, and DD-PBE0's and HISS's are 8 to 9% over."}, {"for": ["In:Sn:Zn = 1:1:1, in cells of 150 atoms, cooled at 30 K/ps"], "about": "Plane-wave PAW DFT, in periodic amorphous cells of 52 to 72 metal atoms that a learned potential quenched and r²SCAN relaxed. r²SCAN found the structures, and the hybrids are single points there. DD-PBE0 has 1/ε∞ of exact exchange, and HISS is a double range-separated hybrid. \"HSE06, relaxed\" is no single point, but has each structure converged again in HSE06. At each charge DFT relaxed starting structures about the site, and for a full shell that stayed there a learned potential proposed more. The lowest form at the site was taken, which needn't be the lowest in the cell. Where hops were searched, it then settled, step by step, into any lower minimum that it reaches with its electrons kept, either over less than 0.2 eV or, if that minimum is no hop away, by a way no higher than its lowest hop. Values are for the settled form unless they say otherwise. H was searched throughout one sphere, of radius 3.5 Å about an O, so its forms lie at different places. At +1 it's a hydroxyl. At −1 it was searched as H⁻ on metal, and separately as a hydroxyl beside two electrons that metals trap within 4.2 Å of the H, and a level takes the lower of those in each method unless it says otherwise. That second search mostly began by drawing two metals together as the O between them made way, or by making room for a lone pair on any Sn, Sb or Ge. It had no learned potential, hops or settling, so how fast its form arises is unknown, and charge 0 wasn't started from it. A formation energy has the Fermi level at the conduction edge, counts O from ½O₂ and H from ½H₂ at rest, and has Kumagai and Oba's correction for a charge's images. A level (q/q′) is the Fermi level at which those charges tie. Levels are counted from the same method's conduction edge in the perfect cell, with its atoms at rest, so a negative one is in the gap and a positive one in the band. A site that has no such form, as one that traps nothing, has no value. Two sites of a cell that give the same values, as where they lead to one form, count once. The methods share their sites, so they can agree on a difference that is only the sites' scatter, and the margin is only about one standard error of a difference. A random sample of defects was repeated, across some tens of amorphous oxides of In or Sn with various other cations. From each method's conduction edge, 136 levels lay on average 0.53 eV higher in r²SCAN than in the RPA with G₀W₀'s edge, and 0.38 higher in HSE06 (20 and 14% of G₀W₀'s gap). DD-PBE0's and HISS's differed from the RPA's by 2 and 4% of it (root mean squares), though their gaps are 19 and 23% wider. None of those was a one-electron level, or that of a hydroxyl's own search. Shallow forms may ionise in a larger cell. Nothing that this method gives for defects in this film has been checked against measurements. Against six measured amorphous oxides with Sn or Mg, HSE06's gaps were on average 31% too narrow, and HISS's and DD-PBE0's 12 and 15% off (root mean squares). What follows is of the same method in oxides of In, Ga and Zn alone. We found no measured thermodynamic level or formation energy of this defect in an amorphous film, so those and their trends with composition are unchecked. r²SCAN and HSE06 make H a shallow donor in crystalline ZnO, In₂O₃ and β-Ga₂O₃, as H or muonium is observed to be, while DD-PBE0 and HISS put its (+1/−1) level 0.3 eV under β-Ga₂O₃'s conduction edge. In dense amorphous InGaZnO₄ each method makes the lowest H⁺ stabler than the lowest H⁻ up to the conduction edge, in all eight cells, and in HSE06 no neutral atom was stable at any of 58 sites, as measured carriers and muons imply. A hydroxyl beside two trapped electrons, which was searched after that check, is stabler than the cell's lowest H⁺ at the edge in one of them in DD-PBE0 and HISS, and in none in r²SCAN or HSE06. With no bar set, H⁻'s filled level there (at the 50 or so sites where it stood out from the valence band) was on average 27% shallower in HSE06 than a measured state that grows with H but may be OH's, and 3 to 6% deeper in HISS and DD-PBE0. Five of hydrogen's harmonic wavenumbers in crystalline ZnO and In₂O₃ were 5.3% from measured ones in r²SCAN (root mean square, with the stretches' anharmonicity taken out), which just misses our bar of 5%. HSE06's gap of amorphous InGaZnO₄ is 21% under measured ones, and DD-PBE0's and HISS's are 8 to 9% over."}], "members": [{"member": "In:Ga:Zn = 1:1:1, in cells of 168 atoms, cooled at 10 K/ps", "note": "Over 59 of 64 sites, with a standard error of about 0.06. It leaves out any site whose level is buried in the valence band in one of these methods, and so may be too shallow. At 25 of those 59 sites it rests on a form that is shallow in r²SCAN, with a filled level over the conduction edge or within 0.3 eV of it, and half or more of such forms ionised in a larger cell.", "r²SCAN": -0.37, "HSE06": -0.94, "DD-PBE0": -1.77, "HISS": -1.42, "HSE06, relaxed": -1.06}, {"member": "In:Sn:Zn = 1:1:1, in cells of 150 atoms, cooled at 30 K/ps", "note": "Over 16 of 18 sites, with a standard error of about 0.11. It leaves out any site whose level is buried in the valence band in one of these methods, and so may be too shallow. At 9 of those 16 sites it rests on a form that is shallow in r²SCAN, with a filled level over the conduction edge or within 0.3 eV of it, and half or more of such forms ionised in a larger cell of an In–Ga–Zn oxide.", "r²SCAN": -0.14, "HSE06": -0.68, "DD-PBE0": -1.37, "HISS": -1.19, "HSE06, relaxed": -0.84}], "agreement": {"margin": 0.15, "all methods": {"on_each_member's_sign": {"agree": 1, "disagree": 0, "too_close_to_tell": 1}, "on_each_pair's_order": {"agree": 1, "disagree": 0}}, "HSE06 against r²SCAN": {"on_each_member's_sign": {"agree": 1, "disagree": 0, "too_close_to_tell": 1}, "on_each_pair's_order": {"agree": 1, "disagree": 0}, "mean_difference": -0.555, "mean_absolute_difference_as_percent_of_the_mean_size": 217.6, "mean_absolute_difference_in_changes_between_members_as_percent_of_their_mean_size": 13.0}, "DD-PBE0 against r²SCAN": {"on_each_member's_sign": {"agree": 1, "disagree": 0, "too_close_to_tell": 1}, "on_each_pair's_order": {"agree": 1, "disagree": 0}, "mean_difference": -1.31, "mean_absolute_difference_as_percent_of_the_mean_size": 515.7, "mean_absolute_difference_in_changes_between_members_as_percent_of_their_mean_size": 73.9}, "HISS against r²SCAN": {"on_each_member's_sign": {"agree": 1, "disagree": 0, "too_close_to_tell": 1}, "on_each_pair's_order": {"agree": 1, "disagree": 0}, "mean_difference": -1.05, "mean_absolute_difference_as_percent_of_the_mean_size": 411.8, "mean_absolute_difference_in_changes_between_members_as_percent_of_their_mean_size": 0.0}, "HSE06, relaxed against r²SCAN": {"on_each_member's_sign": {"agree": 1, "disagree": 0, "too_close_to_tell": 1}, "on_each_pair's_order": {"agree": 1, "disagree": 0}, "mean_difference": -0.695, "mean_absolute_difference_as_percent_of_the_mean_size": 272.5, "mean_absolute_difference_in_changes_between_members_as_percent_of_their_mean_size": 4.3}}}, {"quantity": "the mean over sites of the level (+1/−1) from the conduction edge with H⁻ alone at −1, in eV", "methods_and_checks": [{"for": ["In:Ga:Zn = 1:1:1, in cells of 168 atoms, cooled at 10 K/ps"], "about": "Plane-wave PAW DFT, in periodic amorphous cells of about 72 metal atoms that a learned potential quenched and r²SCAN relaxed. r²SCAN found the structures, and the hybrids are single points there. DD-PBE0 has 1/ε∞ of exact exchange, and HISS is a double range-separated hybrid. \"HSE06, relaxed\" is no single point, but has each structure converged again in HSE06. At each charge DFT relaxed starting structures about the site, and for a full shell that stayed there a learned potential proposed more. The lowest form at the site was taken, which needn't be the lowest in the cell. Where hops were searched, it then settled, step by step, into any lower minimum that it reaches with its electrons kept, either over less than 0.2 eV or, if that minimum is no hop away, by a way no higher than its lowest hop. Values are for the settled form unless they say otherwise. H was searched throughout one sphere, of radius 3.5 Å about an O, so its forms lie at different places. At +1 it's a hydroxyl. At −1 it was searched as H⁻ on metal, and separately as a hydroxyl beside two electrons that metals trap within 4.2 Å of the H, and a level takes the lower of those in each method unless it says otherwise. That second search mostly began by drawing two metals together as the O between them made way. It had no learned potential, hops or settling, so how fast its form arises is unknown, and charge 0 wasn't started from it. A formation energy has the Fermi level at the conduction edge, counts O from ½O₂ and H from ½H₂ at rest, and has Kumagai and Oba's correction for a charge's images. A level (q/q′) is the Fermi level at which those charges tie. Levels are counted from the same method's conduction edge in the perfect cell, with its atoms at rest, so a negative one is in the gap and a positive one in the band. A site that has no such form, as one that traps nothing, has no value. Two sites of a cell that give the same values, as where they lead to one form, count once. The methods share their sites, so they can agree on a difference that is only the sites' scatter, and the margin is only about one standard error of a difference. From each method's conduction edge, 29 levels lay on average 0.57 eV higher in r²SCAN than in the RPA with G₀W₀'s edge, and 0.40 higher in HSE06 (19 and 14% of G₀W₀'s gap). DD-PBE0's and HISS's differed from the RPA's by 2 and 5% of it (root mean squares), though their gaps are 17% wider. In a larger sample r²SCAN's offset from the RPA was about 60% greater in Ga₂O₃ than in In-rich films, and HSE06's 35% (from seven and eight levels), so both probably understate a fall in levels with Ga. Shallow forms may ionise in a larger cell, and are commonest in films with little Ga. We found no measured thermodynamic level or formation energy of this defect in an amorphous film, so those and their trends with composition are unchecked. r²SCAN and HSE06 make H a shallow donor in crystalline ZnO, In₂O₃ and β-Ga₂O₃, as H or muonium is observed to be, while DD-PBE0 and HISS put its (+1/−1) level 0.3 eV under β-Ga₂O₃'s conduction edge. In dense amorphous InGaZnO₄ each method makes the lowest H⁺ stabler than the lowest H⁻ up to the conduction edge, in all eight cells, and in HSE06 no neutral atom was stable at any of 58 sites, as measured carriers and muons imply. A hydroxyl beside two trapped electrons, which was searched after that check, is stabler than the cell's lowest H⁺ at the edge in one of them in DD-PBE0 and HISS, and in none in r²SCAN or HSE06. With no bar set, H⁻'s filled level there (at the 50 or so sites where it stood out from the valence band) was on average 27% shallower in HSE06 than a measured state that grows with H but may be OH's, and 3 to 6% deeper in HISS and DD-PBE0. Five of hydrogen's harmonic wavenumbers in crystalline ZnO and In₂O₃ were 5.3% from measured ones in r²SCAN (root mean square, with the stretches' anharmonicity taken out), which just misses our bar of 5%. HSE06's gap of amorphous InGaZnO₄ is 21% under measured ones, and DD-PBE0's and HISS's are 8 to 9% over."}, {"for": ["In:Sn:Zn = 1:1:1, in cells of 150 atoms, cooled at 30 K/ps"], "about": "Plane-wave PAW DFT, in periodic amorphous cells of 52 to 72 metal atoms that a learned potential quenched and r²SCAN relaxed. r²SCAN found the structures, and the hybrids are single points there. DD-PBE0 has 1/ε∞ of exact exchange, and HISS is a double range-separated hybrid. \"HSE06, relaxed\" is no single point, but has each structure converged again in HSE06. At each charge DFT relaxed starting structures about the site, and for a full shell that stayed there a learned potential proposed more. The lowest form at the site was taken, which needn't be the lowest in the cell. Where hops were searched, it then settled, step by step, into any lower minimum that it reaches with its electrons kept, either over less than 0.2 eV or, if that minimum is no hop away, by a way no higher than its lowest hop. Values are for the settled form unless they say otherwise. H was searched throughout one sphere, of radius 3.5 Å about an O, so its forms lie at different places. At +1 it's a hydroxyl. At −1 it was searched as H⁻ on metal, and separately as a hydroxyl beside two electrons that metals trap within 4.2 Å of the H, and a level takes the lower of those in each method unless it says otherwise. That second search mostly began by drawing two metals together as the O between them made way, or by making room for a lone pair on any Sn, Sb or Ge. It had no learned potential, hops or settling, so how fast its form arises is unknown, and charge 0 wasn't started from it. A formation energy has the Fermi level at the conduction edge, counts O from ½O₂ and H from ½H₂ at rest, and has Kumagai and Oba's correction for a charge's images. A level (q/q′) is the Fermi level at which those charges tie. Levels are counted from the same method's conduction edge in the perfect cell, with its atoms at rest, so a negative one is in the gap and a positive one in the band. A site that has no such form, as one that traps nothing, has no value. Two sites of a cell that give the same values, as where they lead to one form, count once. The methods share their sites, so they can agree on a difference that is only the sites' scatter, and the margin is only about one standard error of a difference. A random sample of defects was repeated, across some tens of amorphous oxides of In or Sn with various other cations. From each method's conduction edge, 136 levels lay on average 0.53 eV higher in r²SCAN than in the RPA with G₀W₀'s edge, and 0.38 higher in HSE06 (20 and 14% of G₀W₀'s gap). DD-PBE0's and HISS's differed from the RPA's by 2 and 4% of it (root mean squares), though their gaps are 19 and 23% wider. None of those was a one-electron level, or that of a hydroxyl's own search. Shallow forms may ionise in a larger cell. Nothing that this method gives for defects in this film has been checked against measurements. Against six measured amorphous oxides with Sn or Mg, HSE06's gaps were on average 31% too narrow, and HISS's and DD-PBE0's 12 and 15% off (root mean squares). What follows is of the same method in oxides of In, Ga and Zn alone. We found no measured thermodynamic level or formation energy of this defect in an amorphous film, so those and their trends with composition are unchecked. r²SCAN and HSE06 make H a shallow donor in crystalline ZnO, In₂O₃ and β-Ga₂O₃, as H or muonium is observed to be, while DD-PBE0 and HISS put its (+1/−1) level 0.3 eV under β-Ga₂O₃'s conduction edge. In dense amorphous InGaZnO₄ each method makes the lowest H⁺ stabler than the lowest H⁻ up to the conduction edge, in all eight cells, and in HSE06 no neutral atom was stable at any of 58 sites, as measured carriers and muons imply. A hydroxyl beside two trapped electrons, which was searched after that check, is stabler than the cell's lowest H⁺ at the edge in one of them in DD-PBE0 and HISS, and in none in r²SCAN or HSE06. With no bar set, H⁻'s filled level there (at the 50 or so sites where it stood out from the valence band) was on average 27% shallower in HSE06 than a measured state that grows with H but may be OH's, and 3 to 6% deeper in HISS and DD-PBE0. Five of hydrogen's harmonic wavenumbers in crystalline ZnO and In₂O₃ were 5.3% from measured ones in r²SCAN (root mean square, with the stretches' anharmonicity taken out), which just misses our bar of 5%. HSE06's gap of amorphous InGaZnO₄ is 21% under measured ones, and DD-PBE0's and HISS's are 8 to 9% over."}], "members": [{"member": "In:Ga:Zn = 1:1:1, in cells of 168 atoms, cooled at 10 K/ps", "note": "Over 61 of 64 sites, with a standard error of about 0.02.", "r²SCAN": 1.07, "HSE06": 0.92, "DD-PBE0": 0.52, "HISS": 0.58, "HSE06, relaxed": 0.88}, {"member": "In:Sn:Zn = 1:1:1, in cells of 150 atoms, cooled at 30 K/ps", "note": "Over 17 of 18 sites, with a standard error of about 0.06.", "r²SCAN": 1.38, "HSE06": 1.25, "DD-PBE0": 0.92, "HISS": 0.84, "HSE06, relaxed": 1.2}], "agreement": {"margin": 0.08, "all methods": {"on_each_member's_sign": {"agree": 2, "disagree": 0}, "on_each_pair's_order": {"agree": 1, "disagree": 0}}, "HSE06 against r²SCAN": {"on_each_member's_sign": {"agree": 2, "disagree": 0}, "on_each_pair's_order": {"agree": 1, "disagree": 0}, "mean_difference": -0.14, "mean_absolute_difference_as_percent_of_the_mean_size": 11.4, "mean_absolute_difference_in_changes_between_members_as_percent_of_their_mean_size": 6.5}, "DD-PBE0 against r²SCAN": {"on_each_member's_sign": {"agree": 2, "disagree": 0}, "on_each_pair's_order": {"agree": 1, "disagree": 0}, "mean_difference": -0.505, "mean_absolute_difference_as_percent_of_the_mean_size": 41.2, "mean_absolute_difference_in_changes_between_members_as_percent_of_their_mean_size": 29.0}, "HISS against r²SCAN": {"on_each_member's_sign": {"agree": 2, "disagree": 0}, "on_each_pair's_order": {"agree": 1, "disagree": 0}, "mean_difference": -0.515, "mean_absolute_difference_as_percent_of_the_mean_size": 42.0, "mean_absolute_difference_in_changes_between_members_as_percent_of_their_mean_size": 16.1}, "HSE06, relaxed against r²SCAN": {"on_each_member's_sign": {"agree": 2, "disagree": 0}, "on_each_pair's_order": {"agree": 1, "disagree": 0}, "mean_difference": -0.185, "mean_absolute_difference_as_percent_of_the_mean_size": 15.1, "mean_absolute_difference_in_changes_between_members_as_percent_of_their_mean_size": 3.2}}}, {"quantity": "the mean over sites of the formation energy at charge −1 with H⁻ alone, in eV", "methods_and_checks": [{"for": ["In:Ga:Zn = 1:1:1, in cells of 168 atoms, cooled at 10 K/ps"], "about": "Plane-wave PAW DFT, in periodic amorphous cells of about 72 metal atoms that a learned potential quenched and r²SCAN relaxed. r²SCAN found the structures, and the hybrids are single points there. DD-PBE0 has 1/ε∞ of exact exchange, and HISS is a double range-separated hybrid. \"HSE06, relaxed\" is no single point, but has each structure converged again in HSE06. At each charge DFT relaxed starting structures about the site, and for a full shell that stayed there a learned potential proposed more. The lowest form at the site was taken, which needn't be the lowest in the cell. Where hops were searched, it then settled, step by step, into any lower minimum that it reaches with its electrons kept, either over less than 0.2 eV or, if that minimum is no hop away, by a way no higher than its lowest hop. Values are for the settled form unless they say otherwise. H was searched throughout one sphere, of radius 3.5 Å about an O, so its forms lie at different places. At +1 it's a hydroxyl. At −1 it was searched as H⁻ on metal, and separately as a hydroxyl beside two electrons that metals trap within 4.2 Å of the H, and a level takes the lower of those in each method unless it says otherwise. That second search mostly began by drawing two metals together as the O between them made way. It had no learned potential, hops or settling, so how fast its form arises is unknown, and charge 0 wasn't started from it. A formation energy has the Fermi level at the conduction edge, counts O from ½O₂ and H from ½H₂ at rest, and has Kumagai and Oba's correction for a charge's images. A level (q/q′) is the Fermi level at which those charges tie. Levels are counted from the same method's conduction edge in the perfect cell, with its atoms at rest, so a negative one is in the gap and a positive one in the band. A site that has no such form, as one that traps nothing, has no value. Two sites of a cell that give the same values, as where they lead to one form, count once. The methods share their sites, so they can agree on a difference that is only the sites' scatter, and the margin is only about one standard error of a difference. From each method's conduction edge, 29 levels lay on average 0.57 eV higher in r²SCAN than in the RPA with G₀W₀'s edge, and 0.40 higher in HSE06 (19 and 14% of G₀W₀'s gap). DD-PBE0's and HISS's differed from the RPA's by 2 and 5% of it (root mean squares), though their gaps are 17% wider. In a larger sample r²SCAN's offset from the RPA was about 60% greater in Ga₂O₃ than in In-rich films, and HSE06's 35% (from seven and eight levels), so both probably understate a fall in levels with Ga. Shallow forms may ionise in a larger cell, and are commonest in films with little Ga. We found no measured thermodynamic level or formation energy of this defect in an amorphous film, so those and their trends with composition are unchecked. r²SCAN and HSE06 make H a shallow donor in crystalline ZnO, In₂O₃ and β-Ga₂O₃, as H or muonium is observed to be, while DD-PBE0 and HISS put its (+1/−1) level 0.3 eV under β-Ga₂O₃'s conduction edge. In dense amorphous InGaZnO₄ each method makes the lowest H⁺ stabler than the lowest H⁻ up to the conduction edge, in all eight cells, and in HSE06 no neutral atom was stable at any of 58 sites, as measured carriers and muons imply. A hydroxyl beside two trapped electrons, which was searched after that check, is stabler than the cell's lowest H⁺ at the edge in one of them in DD-PBE0 and HISS, and in none in r²SCAN or HSE06. With no bar set, H⁻'s filled level there (at the 50 or so sites where it stood out from the valence band) was on average 27% shallower in HSE06 than a measured state that grows with H but may be OH's, and 3 to 6% deeper in HISS and DD-PBE0. Five of hydrogen's harmonic wavenumbers in crystalline ZnO and In₂O₃ were 5.3% from measured ones in r²SCAN (root mean square, with the stretches' anharmonicity taken out), which just misses our bar of 5%. HSE06's gap of amorphous InGaZnO₄ is 21% under measured ones, and DD-PBE0's and HISS's are 8 to 9% over."}, {"for": ["In:Sn:Zn = 1:1:1, in cells of 150 atoms, cooled at 30 K/ps"], "about": "Plane-wave PAW DFT, in periodic amorphous cells of 52 to 72 metal atoms that a learned potential quenched and r²SCAN relaxed. r²SCAN found the structures, and the hybrids are single points there. DD-PBE0 has 1/ε∞ of exact exchange, and HISS is a double range-separated hybrid. \"HSE06, relaxed\" is no single point, but has each structure converged again in HSE06. At each charge DFT relaxed starting structures about the site, and for a full shell that stayed there a learned potential proposed more. The lowest form at the site was taken, which needn't be the lowest in the cell. Where hops were searched, it then settled, step by step, into any lower minimum that it reaches with its electrons kept, either over less than 0.2 eV or, if that minimum is no hop away, by a way no higher than its lowest hop. Values are for the settled form unless they say otherwise. H was searched throughout one sphere, of radius 3.5 Å about an O, so its forms lie at different places. At +1 it's a hydroxyl. At −1 it was searched as H⁻ on metal, and separately as a hydroxyl beside two electrons that metals trap within 4.2 Å of the H, and a level takes the lower of those in each method unless it says otherwise. That second search mostly began by drawing two metals together as the O between them made way, or by making room for a lone pair on any Sn, Sb or Ge. It had no learned potential, hops or settling, so how fast its form arises is unknown, and charge 0 wasn't started from it. A formation energy has the Fermi level at the conduction edge, counts O from ½O₂ and H from ½H₂ at rest, and has Kumagai and Oba's correction for a charge's images. A level (q/q′) is the Fermi level at which those charges tie. Levels are counted from the same method's conduction edge in the perfect cell, with its atoms at rest, so a negative one is in the gap and a positive one in the band. A site that has no such form, as one that traps nothing, has no value. Two sites of a cell that give the same values, as where they lead to one form, count once. The methods share their sites, so they can agree on a difference that is only the sites' scatter, and the margin is only about one standard error of a difference. A random sample of defects was repeated, across some tens of amorphous oxides of In or Sn with various other cations. From each method's conduction edge, 136 levels lay on average 0.53 eV higher in r²SCAN than in the RPA with G₀W₀'s edge, and 0.38 higher in HSE06 (20 and 14% of G₀W₀'s gap). DD-PBE0's and HISS's differed from the RPA's by 2 and 4% of it (root mean squares), though their gaps are 19 and 23% wider. None of those was a one-electron level, or that of a hydroxyl's own search. Shallow forms may ionise in a larger cell. Nothing that this method gives for defects in this film has been checked against measurements. Against six measured amorphous oxides with Sn or Mg, HSE06's gaps were on average 31% too narrow, and HISS's and DD-PBE0's 12 and 15% off (root mean squares). What follows is of the same method in oxides of In, Ga and Zn alone. We found no measured thermodynamic level or formation energy of this defect in an amorphous film, so those and their trends with composition are unchecked. r²SCAN and HSE06 make H a shallow donor in crystalline ZnO, In₂O₃ and β-Ga₂O₃, as H or muonium is observed to be, while DD-PBE0 and HISS put its (+1/−1) level 0.3 eV under β-Ga₂O₃'s conduction edge. In dense amorphous InGaZnO₄ each method makes the lowest H⁺ stabler than the lowest H⁻ up to the conduction edge, in all eight cells, and in HSE06 no neutral atom was stable at any of 58 sites, as measured carriers and muons imply. A hydroxyl beside two trapped electrons, which was searched after that check, is stabler than the cell's lowest H⁺ at the edge in one of them in DD-PBE0 and HISS, and in none in r²SCAN or HSE06. With no bar set, H⁻'s filled level there (at the 50 or so sites where it stood out from the valence band) was on average 27% shallower in HSE06 than a measured state that grows with H but may be OH's, and 3 to 6% deeper in HISS and DD-PBE0. Five of hydrogen's harmonic wavenumbers in crystalline ZnO and In₂O₃ were 5.3% from measured ones in r²SCAN (root mean square, with the stretches' anharmonicity taken out), which just misses our bar of 5%. HSE06's gap of amorphous InGaZnO₄ is 21% under measured ones, and DD-PBE0's and HISS's are 8 to 9% over."}], "members": [{"member": "In:Ga:Zn = 1:1:1, in cells of 168 atoms, cooled at 10 K/ps", "note": "Over 60 of 64 sites, with a standard error of about 0.04.", "r²SCAN": 1.22, "HSE06": 1.08, "DD-PBE0": 0.67, "HISS": 0.73, "HSE06, relaxed": 1.05}, {"member": "In:Sn:Zn = 1:1:1, in cells of 150 atoms, cooled at 30 K/ps", "note": "Over 17 of 18 sites, with a standard error of about 0.13.", "r²SCAN": 1.56, "HSE06": 1.42, "DD-PBE0": 1.08, "HISS": 0.98, "HSE06, relaxed": 1.37}], "agreement": {"margin": 0.19, "all methods": {"on_each_member's_sign": {"agree": 2, "disagree": 0}, "on_each_pair's_order": {"agree": 1, "disagree": 0}}, "HSE06 against r²SCAN": {"on_each_member's_sign": {"agree": 2, "disagree": 0}, "on_each_pair's_order": {"agree": 1, "disagree": 0}, "mean_difference": -0.14, "mean_absolute_difference_as_percent_of_the_mean_size": 10.1, "mean_absolute_difference_in_changes_between_members_as_percent_of_their_mean_size": 0.0}, "DD-PBE0 against r²SCAN": {"on_each_member's_sign": {"agree": 2, "disagree": 0}, "on_each_pair's_order": {"agree": 1, "disagree": 0}, "mean_difference": -0.515, "mean_absolute_difference_as_percent_of_the_mean_size": 37.1, "mean_absolute_difference_in_changes_between_members_as_percent_of_their_mean_size": 20.6}, "HISS against r²SCAN": {"on_each_member's_sign": {"agree": 2, "disagree": 0}, "on_each_pair's_order": {"agree": 1, "disagree": 0}, "mean_difference": -0.535, "mean_absolute_difference_as_percent_of_the_mean_size": 38.5, "mean_absolute_difference_in_changes_between_members_as_percent_of_their_mean_size": 26.5}, "HSE06, relaxed against r²SCAN": {"on_each_member's_sign": {"agree": 2, "disagree": 0}, "on_each_pair's_order": {"agree": 1, "disagree": 0}, "mean_difference": -0.18, "mean_absolute_difference_as_percent_of_the_mean_size": 12.9, "mean_absolute_difference_in_changes_between_members_as_percent_of_their_mean_size": 5.9}}}, {"quantity": "the mean over sites of the energy at charge −1 of the hydroxyl beside trapped electrons, over H⁻'s, in eV", "methods_and_checks": [{"for": ["In:Ga:Zn = 1:1:1, in cells of 168 atoms, cooled at 10 K/ps"], "about": "Plane-wave PAW DFT, in periodic amorphous cells of about 72 metal atoms that a learned potential quenched and r²SCAN relaxed. r²SCAN found the structures, and the hybrids are single points there. DD-PBE0 has 1/ε∞ of exact exchange, and HISS is a double range-separated hybrid. \"HSE06, relaxed\" is no single point, but has each structure converged again in HSE06. At each charge DFT relaxed starting structures about the site, and for a full shell that stayed there a learned potential proposed more. The lowest form at the site was taken, which needn't be the lowest in the cell. Where hops were searched, it then settled, step by step, into any lower minimum that it reaches with its electrons kept, either over less than 0.2 eV or, if that minimum is no hop away, by a way no higher than its lowest hop. Values are for the settled form unless they say otherwise. H was searched throughout one sphere, of radius 3.5 Å about an O, so its forms lie at different places. At +1 it's a hydroxyl. At −1 it was searched as H⁻ on metal, and separately as a hydroxyl beside two electrons that metals trap within 4.2 Å of the H, and a level takes the lower of those in each method unless it says otherwise. That second search mostly began by drawing two metals together as the O between them made way. It had no learned potential, hops or settling, so how fast its form arises is unknown, and charge 0 wasn't started from it. A formation energy has the Fermi level at the conduction edge, counts O from ½O₂ and H from ½H₂ at rest, and has Kumagai and Oba's correction for a charge's images. A level (q/q′) is the Fermi level at which those charges tie. Levels are counted from the same method's conduction edge in the perfect cell, with its atoms at rest, so a negative one is in the gap and a positive one in the band. A site that has no such form, as one that traps nothing, has no value. Two sites of a cell that give the same values, as where they lead to one form, count once. The methods share their sites, so they can agree on a difference that is only the sites' scatter, and the margin is only about one standard error of a difference. From each method's conduction edge, 29 levels lay on average 0.57 eV higher in r²SCAN than in the RPA with G₀W₀'s edge, and 0.40 higher in HSE06 (19 and 14% of G₀W₀'s gap). DD-PBE0's and HISS's differed from the RPA's by 2 and 5% of it (root mean squares), though their gaps are 17% wider. In a larger sample r²SCAN's offset from the RPA was about 60% greater in Ga₂O₃ than in In-rich films, and HSE06's 35% (from seven and eight levels), so both probably understate a fall in levels with Ga. Shallow forms may ionise in a larger cell, and are commonest in films with little Ga. We found no measured thermodynamic level or formation energy of this defect in an amorphous film, so those and their trends with composition are unchecked. r²SCAN and HSE06 make H a shallow donor in crystalline ZnO, In₂O₃ and β-Ga₂O₃, as H or muonium is observed to be, while DD-PBE0 and HISS put its (+1/−1) level 0.3 eV under β-Ga₂O₃'s conduction edge. In dense amorphous InGaZnO₄ each method makes the lowest H⁺ stabler than the lowest H⁻ up to the conduction edge, in all eight cells, and in HSE06 no neutral atom was stable at any of 58 sites, as measured carriers and muons imply. A hydroxyl beside two trapped electrons, which was searched after that check, is stabler than the cell's lowest H⁺ at the edge in one of them in DD-PBE0 and HISS, and in none in r²SCAN or HSE06. With no bar set, H⁻'s filled level there (at the 50 or so sites where it stood out from the valence band) was on average 27% shallower in HSE06 than a measured state that grows with H but may be OH's, and 3 to 6% deeper in HISS and DD-PBE0. Five of hydrogen's harmonic wavenumbers in crystalline ZnO and In₂O₃ were 5.3% from measured ones in r²SCAN (root mean square, with the stretches' anharmonicity taken out), which just misses our bar of 5%. HSE06's gap of amorphous InGaZnO₄ is 21% under measured ones, and DD-PBE0's and HISS's are 8 to 9% over."}, {"for": ["In:Sn:Zn = 1:1:1, in cells of 150 atoms, cooled at 30 K/ps"], "about": "Plane-wave PAW DFT, in periodic amorphous cells of 52 to 72 metal atoms that a learned potential quenched and r²SCAN relaxed. r²SCAN found the structures, and the hybrids are single points there. DD-PBE0 has 1/ε∞ of exact exchange, and HISS is a double range-separated hybrid. \"HSE06, relaxed\" is no single point, but has each structure converged again in HSE06. At each charge DFT relaxed starting structures about the site, and for a full shell that stayed there a learned potential proposed more. The lowest form at the site was taken, which needn't be the lowest in the cell. Where hops were searched, it then settled, step by step, into any lower minimum that it reaches with its electrons kept, either over less than 0.2 eV or, if that minimum is no hop away, by a way no higher than its lowest hop. Values are for the settled form unless they say otherwise. H was searched throughout one sphere, of radius 3.5 Å about an O, so its forms lie at different places. At +1 it's a hydroxyl. At −1 it was searched as H⁻ on metal, and separately as a hydroxyl beside two electrons that metals trap within 4.2 Å of the H, and a level takes the lower of those in each method unless it says otherwise. That second search mostly began by drawing two metals together as the O between them made way, or by making room for a lone pair on any Sn, Sb or Ge. It had no learned potential, hops or settling, so how fast its form arises is unknown, and charge 0 wasn't started from it. A formation energy has the Fermi level at the conduction edge, counts O from ½O₂ and H from ½H₂ at rest, and has Kumagai and Oba's correction for a charge's images. A level (q/q′) is the Fermi level at which those charges tie. Levels are counted from the same method's conduction edge in the perfect cell, with its atoms at rest, so a negative one is in the gap and a positive one in the band. A site that has no such form, as one that traps nothing, has no value. Two sites of a cell that give the same values, as where they lead to one form, count once. The methods share their sites, so they can agree on a difference that is only the sites' scatter, and the margin is only about one standard error of a difference. A random sample of defects was repeated, across some tens of amorphous oxides of In or Sn with various other cations. From each method's conduction edge, 136 levels lay on average 0.53 eV higher in r²SCAN than in the RPA with G₀W₀'s edge, and 0.38 higher in HSE06 (20 and 14% of G₀W₀'s gap). DD-PBE0's and HISS's differed from the RPA's by 2 and 4% of it (root mean squares), though their gaps are 19 and 23% wider. None of those was a one-electron level, or that of a hydroxyl's own search. Shallow forms may ionise in a larger cell. Nothing that this method gives for defects in this film has been checked against measurements. Against six measured amorphous oxides with Sn or Mg, HSE06's gaps were on average 31% too narrow, and HISS's and DD-PBE0's 12 and 15% off (root mean squares). What follows is of the same method in oxides of In, Ga and Zn alone. We found no measured thermodynamic level or formation energy of this defect in an amorphous film, so those and their trends with composition are unchecked. r²SCAN and HSE06 make H a shallow donor in crystalline ZnO, In₂O₃ and β-Ga₂O₃, as H or muonium is observed to be, while DD-PBE0 and HISS put its (+1/−1) level 0.3 eV under β-Ga₂O₃'s conduction edge. In dense amorphous InGaZnO₄ each method makes the lowest H⁺ stabler than the lowest H⁻ up to the conduction edge, in all eight cells, and in HSE06 no neutral atom was stable at any of 58 sites, as measured carriers and muons imply. A hydroxyl beside two trapped electrons, which was searched after that check, is stabler than the cell's lowest H⁺ at the edge in one of them in DD-PBE0 and HISS, and in none in r²SCAN or HSE06. With no bar set, H⁻'s filled level there (at the 50 or so sites where it stood out from the valence band) was on average 27% shallower in HSE06 than a measured state that grows with H but may be OH's, and 3 to 6% deeper in HISS and DD-PBE0. Five of hydrogen's harmonic wavenumbers in crystalline ZnO and In₂O₃ were 5.3% from measured ones in r²SCAN (root mean square, with the stretches' anharmonicity taken out), which just misses our bar of 5%. HSE06's gap of amorphous InGaZnO₄ is 21% under measured ones, and DD-PBE0's and HISS's are 8 to 9% over."}], "members": [{"member": "In:Ga:Zn = 1:1:1, in cells of 168 atoms, cooled at 10 K/ps", "note": "Over 57 of 64 sites, with a standard error of about 0.06. At 23 of those 57 sites it rests on a form that is shallow in r²SCAN, with a filled level over the conduction edge or within 0.3 eV of it, and half or more of such forms ionised in a larger cell.", "r²SCAN": -0.36, "HSE06": -0.43, "DD-PBE0": -0.4, "HISS": -0.29, "HSE06, relaxed": -0.44}, {"member": "In:Sn:Zn = 1:1:1, in cells of 150 atoms, cooled at 30 K/ps", "note": "Over 16 of 18 sites, with a standard error of about 0.18. At 9 of those 16 sites it rests on a form that is shallow in r²SCAN, with a filled level over the conduction edge or within 0.3 eV of it, and half or more of such forms ionised in a larger cell of an In–Ga–Zn oxide.", "r²SCAN": -0.54, "HSE06": -0.62, "DD-PBE0": -0.6, "HISS": -0.48, "HSE06, relaxed": -0.63}], "agreement": {"margin": 0.25, "all methods": {"on_each_member's_sign": {"agree": 2, "disagree": 0}, "on_each_pair's_order": {"agree": 0, "disagree": 0, "too_close_to_tell": 1}}, "HSE06 against r²SCAN": {"on_each_member's_sign": {"agree": 2, "disagree": 0}, "on_each_pair's_order": {"agree": 0, "disagree": 0, "too_close_to_tell": 1}, "mean_difference": -0.075, "mean_absolute_difference_as_percent_of_the_mean_size": 16.7, "mean_absolute_difference_in_changes_between_members_as_percent_of_their_mean_size": null}, "DD-PBE0 against r²SCAN": {"on_each_member's_sign": {"agree": 2, "disagree": 0}, "on_each_pair's_order": {"agree": 0, "disagree": 0, "too_close_to_tell": 1}, "mean_difference": -0.05, "mean_absolute_difference_as_percent_of_the_mean_size": 11.1, "mean_absolute_difference_in_changes_between_members_as_percent_of_their_mean_size": null}, "HISS against r²SCAN": {"on_each_member's_sign": {"agree": 2, "disagree": 0}, "on_each_pair's_order": {"agree": 0, "disagree": 0, "too_close_to_tell": 1}, "mean_difference": 0.065, "mean_absolute_difference_as_percent_of_the_mean_size": 14.4, "mean_absolute_difference_in_changes_between_members_as_percent_of_their_mean_size": null}, "HSE06, relaxed against r²SCAN": {"on_each_member's_sign": {"agree": 2, "disagree": 0}, "on_each_pair's_order": {"agree": 0, "disagree": 0, "too_close_to_tell": 1}, "mean_difference": -0.085, "mean_absolute_difference_as_percent_of_the_mean_size": 18.9, "mean_absolute_difference_in_changes_between_members_as_percent_of_their_mean_size": null}}}, {"quantity": "the mean over sites of the barrier of the lowest hop found at charge +1 (the proton moves to another O), in eV", "methods_and_checks": [{"for": ["In:Ga:Zn = 1:1:1, in cells of 168 atoms, cooled at 10 K/ps"], "about": "Plane-wave PAW DFT, in periodic amorphous cells of about 72 metal atoms that a learned potential quenched and r²SCAN relaxed. r²SCAN found the structures, and the hybrids are single points there. DD-PBE0 has 1/ε∞ of exact exchange, and HISS is a double range-separated hybrid. \"HSE06, relaxed\" is no single point, but has each structure converged again in HSE06. At each charge DFT relaxed starting structures about the site, and for a full shell that stayed there a learned potential proposed more. The lowest form at the site was taken, which needn't be the lowest in the cell. Where hops were searched, it then settled, step by step, into any lower minimum that it reaches with its electrons kept, either over less than 0.2 eV or, if that minimum is no hop away, by a way no higher than its lowest hop. Values are for the settled form unless they say otherwise. H was searched throughout one sphere, of radius 3.5 Å about an O, so its forms lie at different places. At +1 it's a hydroxyl. At −1 it was searched as H⁻ on metal, and separately as a hydroxyl beside two electrons that metals trap within 4.2 Å of the H, and a level takes the lower of those in each method unless it says otherwise. That second search mostly began by drawing two metals together as the O between them made way. It had no learned potential, hops or settling, so how fast its form arises is unknown, and charge 0 wasn't started from it. A hop moves an O or H by over 1.5 Å to another site, or changes what an H is bonded to. It keeps any trapped electrons at every minimum and saddle on its way, and in r²SCAN has a barrier back of at least 0.15 eV. Its barrier is r²SCAN's highest saddle over the start, with no zero-point energy or correction for images. Where it has several, those within 0.1 eV of that one were tested too, and some lower ones, as where its prefactor is large. Its rate adds the waiting time over any of them that lengthens the wait by a quarter or more in some method. An untested one may still be the slowest. A rate is along that one way, and counts no time in any minimum but the start. A hop's end may fall further. A single hop may be undone, so these aren't the activation energies of diffusion. A hop is a site's lowest of its sort in r²SCAN, even where the defect would sooner ionise. A site has no value where none of that sort was converged, and may have none where its search suggests a lower one, so those that have one needn't be typical. Nor has it one in a method in which the hop is shallow, with a filled level at its start or a counted saddle over the conduction edge or within 0.3 eV of it. Two sites of a cell that give the same values, as where they lead to one form, count once. The methods share their sites, so they can agree on a difference that is only the sites' scatter, and the margin is only about one standard error of a difference. Against the RPA at the same structures, 36 barriers of defects with H were on average 12% lower in r²SCAN, and 7 to 8% in HSE06 and DD-PBE0, while HISS's scattered by 12%. For 24 of bare vacancies, the root mean square difference was 5% in HSE06 and DD-PBE0, 10% in r²SCAN and 14% in HISS. Converged again in cells eight times as large, in r²SCAN at the lower cutoff, 61 barriers moved by 0.10 eV (root mean square; 12% of their mean), and most where the defect rearranges the film widely. Nine more had saddles whose filled level lay over r²SCAN's conduction edge or within 0.3 eV of it, and at least four of those ionised. Even with their electrons kept at the defect, the nine fell by 25% on average (17% in HSE06 at those structures), and two by over 75%. We found no measurement of single hops in a film, or of H⁻'s, so only H⁺'s long-range diffusion was tested. For H⁺ in crystalline In₂O₃, HSE06's diffusivity at 450 °C was 6 times the measured one, within our bar of 30 times, but its activation energy was 44% (0.21 eV) too high, which misses our bar of 25%. In amorphous InGaZnO₄, HSE06's diffusivity (a geometric mean of eight cells) was off from four measured ones by a factor of 12 (from the logarithms' root mean square), within the bar of 30, being about 12 times too low at 100 °C and 19 times too high at 400. Its activation energy was 54% (0.44 eV) over the slope through those four, which misses the bar of 25%, and the other methods' were 46 to 68% over. The search was widened after the first comparison, in which HSE06 had a factor of 14 and 61%. The four are from one study, by way of a later paper's figure, of films rich in H whose ratio we took to be 1:1:1, and don't lie on one line: deuterium's slope up to 200 °C is 0.89 eV, and H's from 300 °C is 1.29. In crystalline ZnO, where we set no bar as measured slopes disagree, HSE06's diffusivity at 300 °C was about 85 times two measured ones, which traps may lower. Models of films' anneals and transistors' drift that were built on like calculations have missed their tests against measurements."}, {"for": ["In:Sn:Zn = 1:1:1, in cells of 150 atoms, cooled at 30 K/ps"], "about": "Plane-wave PAW DFT, in periodic amorphous cells of 52 to 72 metal atoms that a learned potential quenched and r²SCAN relaxed. r²SCAN found the structures, and the hybrids are single points there. DD-PBE0 has 1/ε∞ of exact exchange, and HISS is a double range-separated hybrid. \"HSE06, relaxed\" is no single point, but has each structure converged again in HSE06. At each charge DFT relaxed starting structures about the site, and for a full shell that stayed there a learned potential proposed more. The lowest form at the site was taken, which needn't be the lowest in the cell. Where hops were searched, it then settled, step by step, into any lower minimum that it reaches with its electrons kept, either over less than 0.2 eV or, if that minimum is no hop away, by a way no higher than its lowest hop. Values are for the settled form unless they say otherwise. H was searched throughout one sphere, of radius 3.5 Å about an O, so its forms lie at different places. At +1 it's a hydroxyl. At −1 it was searched as H⁻ on metal, and separately as a hydroxyl beside two electrons that metals trap within 4.2 Å of the H, and a level takes the lower of those in each method unless it says otherwise. That second search mostly began by drawing two metals together as the O between them made way, or by making room for a lone pair on any Sn, Sb or Ge. It had no learned potential, hops or settling, so how fast its form arises is unknown, and charge 0 wasn't started from it. A hop moves an O or H by over 1.5 Å to another site, or changes what an H is bonded to. It keeps any trapped electrons at every minimum and saddle on its way, and in r²SCAN has a barrier back of at least 0.15 eV. Its barrier is r²SCAN's highest saddle over the start, with no zero-point energy or correction for images. Where it has several, those within 0.1 eV of that one were tested too, and some lower ones, as where its prefactor is large. Its rate adds the waiting time over any of them that lengthens the wait by a quarter or more in some method. An untested one may still be the slowest. A rate is along that one way, and counts no time in any minimum but the start. A hop's end may fall further. A single hop may be undone, so these aren't the activation energies of diffusion. A hop is a site's lowest of its sort in r²SCAN, even where the defect would sooner ionise. A site has no value where none of that sort was converged, and may have none where its search suggests a lower one, so those that have one needn't be typical. Nor has it one in a method in which the hop is shallow, with a filled level at its start or a counted saddle over the conduction edge or within 0.3 eV of it. Two sites of a cell that give the same values, as where they lead to one form, count once. The methods share their sites, so they can agree on a difference that is only the sites' scatter, and the margin is only about one standard error of a difference. A random sample of defects was repeated, across some tens of amorphous oxides of In or Sn with various other cations. Against the RPA at the same structures, 227 barriers differed by 14% of their mean in r²SCAN, 8% in HSE06, 7% in DD-PBE0 and 18% in HISS (root mean squares). On average r²SCAN's were 7% lower, and HISS's 7% higher. The following tests are of the same methods in amorphous In–Ga–Zn oxides, and not in this film. Converged again in cells eight times as large, in r²SCAN at the lower cutoff, 61 barriers moved by 0.10 eV (root mean square; 12% of their mean), and most where the defect rearranges the film widely. Nine more had saddles whose filled level lay over r²SCAN's conduction edge or within 0.3 eV of it, and at least four of those ionised. Even with their electrons kept at the defect, the nine fell by 25% on average (17% in HSE06 at those structures), and two by over 75%. Nothing that this method gives for defects in this film has been checked against measurements. Against six measured amorphous oxides with Sn or Mg, HSE06's gaps were on average 31% too narrow, and HISS's and DD-PBE0's 12 and 15% off (root mean squares). What follows is of the same method in oxides of In, Ga and Zn alone. We found no measurement of single hops in a film, or of H⁻'s, so only H⁺'s long-range diffusion was tested. For H⁺ in crystalline In₂O₃, HSE06's diffusivity at 450 °C was 6 times the measured one, within our bar of 30 times, but its activation energy was 44% (0.21 eV) too high, which misses our bar of 25%. In amorphous InGaZnO₄, HSE06's diffusivity (a geometric mean of eight cells) was off from four measured ones by a factor of 12 (from the logarithms' root mean square), within the bar of 30, being about 12 times too low at 100 °C and 19 times too high at 400. Its activation energy was 54% (0.44 eV) over the slope through those four, which misses the bar of 25%, and the other methods' were 46 to 68% over. The search was widened after the first comparison, in which HSE06 had a factor of 14 and 61%. The four are from one study, by way of a later paper's figure, of films rich in H whose ratio we took to be 1:1:1, and don't lie on one line: deuterium's slope up to 200 °C is 0.89 eV, and H's from 300 °C is 1.29. In crystalline ZnO, where we set no bar as measured slopes disagree, HSE06's diffusivity at 300 °C was about 85 times two measured ones, which traps may lower. Models of films' anneals and transistors' drift that were built on like calculations have missed their tests against measurements."}], "members": [{"member": "In:Ga:Zn = 1:1:1, in cells of 168 atoms, cooled at 10 K/ps", "note": "Over 54 of 64 sites, with a standard error of about 0.03.", "r²SCAN": 0.62, "HSE06": 0.65, "DD-PBE0": 0.67, "HISS": 0.73, "HSE06, relaxed": 0.65}, {"member": "In:Sn:Zn = 1:1:1, in cells of 150 atoms, cooled at 30 K/ps", "note": "Over 14 of 18 sites, with a standard error of about 0.07.", "r²SCAN": 0.66, "HSE06": 0.69, "DD-PBE0": 0.69, "HISS": 0.75, "HSE06, relaxed": 0.69}], "agreement": {"margin": 0.1, "all methods": {"on_each_member's_sign": {"agree": 2, "disagree": 0}, "on_each_pair's_order": {"agree": 0, "disagree": 0, "too_close_to_tell": 1}}, "HSE06 against r²SCAN": {"on_each_member's_sign": {"agree": 2, "disagree": 0}, "on_each_pair's_order": {"agree": 0, "disagree": 0, "too_close_to_tell": 1}, "mean_difference": 0.03, "mean_absolute_difference_as_percent_of_the_mean_size": 4.7, "mean_absolute_difference_in_changes_between_members_as_percent_of_their_mean_size": null}, "DD-PBE0 against r²SCAN": {"on_each_member's_sign": {"agree": 2, "disagree": 0}, "on_each_pair's_order": {"agree": 0, "disagree": 0, "too_close_to_tell": 1}, "mean_difference": 0.04, "mean_absolute_difference_as_percent_of_the_mean_size": 6.2, "mean_absolute_difference_in_changes_between_members_as_percent_of_their_mean_size": null}, "HISS against r²SCAN": {"on_each_member's_sign": {"agree": 2, "disagree": 0}, "on_each_pair's_order": {"agree": 0, "disagree": 0, "too_close_to_tell": 1}, "mean_difference": 0.1, "mean_absolute_difference_as_percent_of_the_mean_size": 15.6, "mean_absolute_difference_in_changes_between_members_as_percent_of_their_mean_size": null}, "HSE06, relaxed against r²SCAN": {"on_each_member's_sign": {"agree": 2, "disagree": 0}, "on_each_pair's_order": {"agree": 0, "disagree": 0, "too_close_to_tell": 1}, "mean_difference": 0.03, "mean_absolute_difference_as_percent_of_the_mean_size": 4.7, "mean_absolute_difference_in_changes_between_members_as_percent_of_their_mean_size": null}}}, {"quantity": "the mean over sites of log10 of the rate per second of the lowest hop found at charge +1 (the proton moves to another O), at 400 °C", "methods_and_checks": [{"for": ["In:Ga:Zn = 1:1:1, in cells of 168 atoms, cooled at 10 K/ps"], "about": "Plane-wave PAW DFT, in periodic amorphous cells of about 72 metal atoms that a learned potential quenched and r²SCAN relaxed. r²SCAN found the structures, and the hybrids are single points there. DD-PBE0 has 1/ε∞ of exact exchange, and HISS is a double range-separated hybrid. \"HSE06, relaxed\" is no single point, but has each structure converged again in HSE06. At each charge DFT relaxed starting structures about the site, and for a full shell that stayed there a learned potential proposed more. The lowest form at the site was taken, which needn't be the lowest in the cell. Where hops were searched, it then settled, step by step, into any lower minimum that it reaches with its electrons kept, either over less than 0.2 eV or, if that minimum is no hop away, by a way no higher than its lowest hop. Values are for the settled form unless they say otherwise. H was searched throughout one sphere, of radius 3.5 Å about an O, so its forms lie at different places. At +1 it's a hydroxyl. At −1 it was searched as H⁻ on metal, and separately as a hydroxyl beside two electrons that metals trap within 4.2 Å of the H, and a level takes the lower of those in each method unless it says otherwise. That second search mostly began by drawing two metals together as the O between them made way. It had no learned potential, hops or settling, so how fast its form arises is unknown, and charge 0 wasn't started from it. A hop moves an O or H by over 1.5 Å to another site, or changes what an H is bonded to. It keeps any trapped electrons at every minimum and saddle on its way, and in r²SCAN has a barrier back of at least 0.15 eV. Its barrier is r²SCAN's highest saddle over the start, with no zero-point energy or correction for images. Where it has several, those within 0.1 eV of that one were tested too, and some lower ones, as where its prefactor is large. Its rate adds the waiting time over any of them that lengthens the wait by a quarter or more in some method. An untested one may still be the slowest. A rate is along that one way, and counts no time in any minimum but the start. A hop's end may fall further. A single hop may be undone, so these aren't the activation energies of diffusion. A hop is a site's lowest of its sort in r²SCAN, even where the defect would sooner ionise. A site has no value where none of that sort was converged, and may have none where its search suggests a lower one, so those that have one needn't be typical. Nor has it one in a method in which the hop is shallow, with a filled level at its start or a counted saddle over the conduction edge or within 0.3 eV of it. Rates are from harmonic transition-state theory with quantum modes and no thermal expansion, times Skodje and Truhlar's tunnelling factor for a parabolic barrier. A prefactor is one saddle's rate divided by exp(−barrier/kT), so it includes the zero-point energy, which the barrier leaves out. Every method's rate has r²SCAN's prefactor, in which any other mode within 15 cm⁻¹ of zero counts as 15. Two sites of a cell that give the same values, as where they lead to one form, count once. The methods share their sites, so they can agree on a difference that is only the sites' scatter, and the margin is only about one standard error of a difference. Against the RPA at the same structures, 36 barriers of defects with H were on average 12% lower in r²SCAN, and 7 to 8% in HSE06 and DD-PBE0, while HISS's scattered by 12%. For 24 of bare vacancies, the root mean square difference was 5% in HSE06 and DD-PBE0, 10% in r²SCAN and 14% in HISS. Converged again in cells eight times as large, in r²SCAN at the lower cutoff, 61 barriers moved by 0.10 eV (root mean square; 12% of their mean), and most where the defect rearranges the film widely. Nine more had saddles whose filled level lay over r²SCAN's conduction edge or within 0.3 eV of it, and at least four of those ionised. Even with their electrons kept at the defect, the nine fell by 25% on average (17% in HSE06 at those structures), and two by over 75%. We found no measurement of single hops in a film, or of H⁻'s, so only H⁺'s long-range diffusion was tested. For H⁺ in crystalline In₂O₃, HSE06's diffusivity at 450 °C was 6 times the measured one, within our bar of 30 times, but its activation energy was 44% (0.21 eV) too high, which misses our bar of 25%. In amorphous InGaZnO₄, HSE06's diffusivity (a geometric mean of eight cells) was off from four measured ones by a factor of 12 (from the logarithms' root mean square), within the bar of 30, being about 12 times too low at 100 °C and 19 times too high at 400. Its activation energy was 54% (0.44 eV) over the slope through those four, which misses the bar of 25%, and the other methods' were 46 to 68% over. The search was widened after the first comparison, in which HSE06 had a factor of 14 and 61%. The four are from one study, by way of a later paper's figure, of films rich in H whose ratio we took to be 1:1:1, and don't lie on one line: deuterium's slope up to 200 °C is 0.89 eV, and H's from 300 °C is 1.29. In crystalline ZnO, where we set no bar as measured slopes disagree, HSE06's diffusivity at 300 °C was about 85 times two measured ones, which traps may lower. Models of films' anneals and transistors' drift that were built on like calculations have missed their tests against measurements."}, {"for": ["In:Sn:Zn = 1:1:1, in cells of 150 atoms, cooled at 30 K/ps"], "about": "Plane-wave PAW DFT, in periodic amorphous cells of 52 to 72 metal atoms that a learned potential quenched and r²SCAN relaxed. r²SCAN found the structures, and the hybrids are single points there. DD-PBE0 has 1/ε∞ of exact exchange, and HISS is a double range-separated hybrid. \"HSE06, relaxed\" is no single point, but has each structure converged again in HSE06. At each charge DFT relaxed starting structures about the site, and for a full shell that stayed there a learned potential proposed more. The lowest form at the site was taken, which needn't be the lowest in the cell. Where hops were searched, it then settled, step by step, into any lower minimum that it reaches with its electrons kept, either over less than 0.2 eV or, if that minimum is no hop away, by a way no higher than its lowest hop. Values are for the settled form unless they say otherwise. H was searched throughout one sphere, of radius 3.5 Å about an O, so its forms lie at different places. At +1 it's a hydroxyl. At −1 it was searched as H⁻ on metal, and separately as a hydroxyl beside two electrons that metals trap within 4.2 Å of the H, and a level takes the lower of those in each method unless it says otherwise. That second search mostly began by drawing two metals together as the O between them made way, or by making room for a lone pair on any Sn, Sb or Ge. It had no learned potential, hops or settling, so how fast its form arises is unknown, and charge 0 wasn't started from it. A hop moves an O or H by over 1.5 Å to another site, or changes what an H is bonded to. It keeps any trapped electrons at every minimum and saddle on its way, and in r²SCAN has a barrier back of at least 0.15 eV. Its barrier is r²SCAN's highest saddle over the start, with no zero-point energy or correction for images. Where it has several, those within 0.1 eV of that one were tested too, and some lower ones, as where its prefactor is large. Its rate adds the waiting time over any of them that lengthens the wait by a quarter or more in some method. An untested one may still be the slowest. A rate is along that one way, and counts no time in any minimum but the start. A hop's end may fall further. A single hop may be undone, so these aren't the activation energies of diffusion. A hop is a site's lowest of its sort in r²SCAN, even where the defect would sooner ionise. A site has no value where none of that sort was converged, and may have none where its search suggests a lower one, so those that have one needn't be typical. Nor has it one in a method in which the hop is shallow, with a filled level at its start or a counted saddle over the conduction edge or within 0.3 eV of it. Rates are from harmonic transition-state theory with quantum modes and no thermal expansion, times Skodje and Truhlar's tunnelling factor for a parabolic barrier. A prefactor is one saddle's rate divided by exp(−barrier/kT), so it includes the zero-point energy, which the barrier leaves out. Every method's rate has r²SCAN's prefactor, in which any other mode within 15 cm⁻¹ of zero counts as 15. Two sites of a cell that give the same values, as where they lead to one form, count once. The methods share their sites, so they can agree on a difference that is only the sites' scatter, and the margin is only about one standard error of a difference. A random sample of defects was repeated, across some tens of amorphous oxides of In or Sn with various other cations. Against the RPA at the same structures, 227 barriers differed by 14% of their mean in r²SCAN, 8% in HSE06, 7% in DD-PBE0 and 18% in HISS (root mean squares). On average r²SCAN's were 7% lower, and HISS's 7% higher. The following tests are of the same methods in amorphous In–Ga–Zn oxides, and not in this film. Converged again in cells eight times as large, in r²SCAN at the lower cutoff, 61 barriers moved by 0.10 eV (root mean square; 12% of their mean), and most where the defect rearranges the film widely. Nine more had saddles whose filled level lay over r²SCAN's conduction edge or within 0.3 eV of it, and at least four of those ionised. Even with their electrons kept at the defect, the nine fell by 25% on average (17% in HSE06 at those structures), and two by over 75%. Nothing that this method gives for defects in this film has been checked against measurements. Against six measured amorphous oxides with Sn or Mg, HSE06's gaps were on average 31% too narrow, and HISS's and DD-PBE0's 12 and 15% off (root mean squares). What follows is of the same method in oxides of In, Ga and Zn alone. We found no measurement of single hops in a film, or of H⁻'s, so only H⁺'s long-range diffusion was tested. For H⁺ in crystalline In₂O₃, HSE06's diffusivity at 450 °C was 6 times the measured one, within our bar of 30 times, but its activation energy was 44% (0.21 eV) too high, which misses our bar of 25%. In amorphous InGaZnO₄, HSE06's diffusivity (a geometric mean of eight cells) was off from four measured ones by a factor of 12 (from the logarithms' root mean square), within the bar of 30, being about 12 times too low at 100 °C and 19 times too high at 400. Its activation energy was 54% (0.44 eV) over the slope through those four, which misses the bar of 25%, and the other methods' were 46 to 68% over. The search was widened after the first comparison, in which HSE06 had a factor of 14 and 61%. The four are from one study, by way of a later paper's figure, of films rich in H whose ratio we took to be 1:1:1, and don't lie on one line: deuterium's slope up to 200 °C is 0.89 eV, and H's from 300 °C is 1.29. In crystalline ZnO, where we set no bar as measured slopes disagree, HSE06's diffusivity at 300 °C was about 85 times two measured ones, which traps may lower. Models of films' anneals and transistors' drift that were built on like calculations have missed their tests against measurements."}], "members": [{"member": "In:Ga:Zn = 1:1:1, in cells of 168 atoms, cooled at 10 K/ps", "note": "Over 54 of 64 sites, with a standard error of about 0.24. At 1 of the 64 sites the hop is too fast for the theory in some method, and the mean takes its formula's rate all the same, up to kT/h.", "r²SCAN": 8.8, "HSE06": 8.6, "DD-PBE0": 8.5, "HISS": 8.0, "HSE06, relaxed": 8.6}, {"member": "In:Sn:Zn = 1:1:1, in cells of 150 atoms, cooled at 30 K/ps", "note": "Over 14 of 18 sites, with a standard error of about 0.50. At 1 of the 18 sites the hop is too fast for the theory in some method, and the mean takes its formula's rate all the same, up to kT/h.", "r²SCAN": 8.6, "HSE06": 8.5, "DD-PBE0": 8.4, "HISS": 8.0, "HSE06, relaxed": 8.4}], "agreement": {"margin": 0.7, "all methods": {"on_each_member's_sign": {"agree": 2, "disagree": 0}, "on_each_pair's_order": {"agree": 0, "disagree": 0, "too_close_to_tell": 1}}, "HSE06 against r²SCAN": {"on_each_member's_sign": {"agree": 2, "disagree": 0}, "on_each_pair's_order": {"agree": 0, "disagree": 0, "too_close_to_tell": 1}, "mean_difference": -0.15, "mean_absolute_difference_as_percent_of_the_mean_size": 1.7, "mean_absolute_difference_in_changes_between_members_as_percent_of_their_mean_size": null}, "DD-PBE0 against r²SCAN": {"on_each_member's_sign": {"agree": 2, "disagree": 0}, "on_each_pair's_order": {"agree": 0, "disagree": 0, "too_close_to_tell": 1}, "mean_difference": -0.25, "mean_absolute_difference_as_percent_of_the_mean_size": 2.9, "mean_absolute_difference_in_changes_between_members_as_percent_of_their_mean_size": null}, "HISS against r²SCAN": {"on_each_member's_sign": {"agree": 2, "disagree": 0}, "on_each_pair's_order": {"agree": 0, "disagree": 0, "too_close_to_tell": 1}, "mean_difference": -0.7, "mean_absolute_difference_as_percent_of_the_mean_size": 8.0, "mean_absolute_difference_in_changes_between_members_as_percent_of_their_mean_size": null}, "HSE06, relaxed against r²SCAN": {"on_each_member's_sign": {"agree": 2, "disagree": 0}, "on_each_pair's_order": {"agree": 0, "disagree": 0, "too_close_to_tell": 1}, "mean_difference": -0.2, "mean_absolute_difference_as_percent_of_the_mean_size": 2.3, "mean_absolute_difference_in_changes_between_members_as_percent_of_their_mean_size": null}}}, {"quantity": "the mean over sites of the barrier of the lowest hop found at charge −1 (from H on metal to a hydroxyl), in eV", "methods_and_checks": [{"for": ["In:Ga:Zn = 1:1:1, in cells of 168 atoms, cooled at 10 K/ps"], "about": "Plane-wave PAW DFT, in periodic amorphous cells of about 72 metal atoms that a learned potential quenched and r²SCAN relaxed. r²SCAN found the structures, and the hybrids are single points there. DD-PBE0 has 1/ε∞ of exact exchange, and HISS is a double range-separated hybrid. \"HSE06, relaxed\" is no single point, but has each structure converged again in HSE06. At each charge DFT relaxed starting structures about the site, and for a full shell that stayed there a learned potential proposed more. The lowest form at the site was taken, which needn't be the lowest in the cell. Where hops were searched, it then settled, step by step, into any lower minimum that it reaches with its electrons kept, either over less than 0.2 eV or, if that minimum is no hop away, by a way no higher than its lowest hop. Values are for the settled form unless they say otherwise. H was searched throughout one sphere, of radius 3.5 Å about an O, so its forms lie at different places. At +1 it's a hydroxyl. At −1 it was searched as H⁻ on metal, and separately as a hydroxyl beside two electrons that metals trap within 4.2 Å of the H, and a level takes the lower of those in each method unless it says otherwise. That second search mostly began by drawing two metals together as the O between them made way. It had no learned potential, hops or settling, so how fast its form arises is unknown, and charge 0 wasn't started from it. A hop moves an O or H by over 1.5 Å to another site, or changes what an H is bonded to. It keeps any trapped electrons at every minimum and saddle on its way, and in r²SCAN has a barrier back of at least 0.15 eV. Its barrier is r²SCAN's highest saddle over the start, with no zero-point energy or correction for images. Where it has several, those within 0.1 eV of that one were tested too, and some lower ones, as where its prefactor is large. Its rate adds the waiting time over any of them that lengthens the wait by a quarter or more in some method. An untested one may still be the slowest. A rate is along that one way, and counts no time in any minimum but the start. A hop's end may fall further. A single hop may be undone, so these aren't the activation energies of diffusion. A hop is a site's lowest of its sort in r²SCAN, even where the defect would sooner ionise. A site has no value where none of that sort was converged, and may have none where its search suggests a lower one, so those that have one needn't be typical. Nor has it one in a method in which the hop is shallow, with a filled level at its start or a counted saddle over the conduction edge or within 0.3 eV of it. Two sites of a cell that give the same values, as where they lead to one form, count once. The methods share their sites, so they can agree on a difference that is only the sites' scatter, and the margin is only about one standard error of a difference. Against the RPA at the same structures, 36 barriers of defects with H were on average 12% lower in r²SCAN, and 7 to 8% in HSE06 and DD-PBE0, while HISS's scattered by 12%. For 24 of bare vacancies, the root mean square difference was 5% in HSE06 and DD-PBE0, 10% in r²SCAN and 14% in HISS. Converged again in cells eight times as large, in r²SCAN at the lower cutoff, 61 barriers moved by 0.10 eV (root mean square; 12% of their mean), and most where the defect rearranges the film widely. Nine more had saddles whose filled level lay over r²SCAN's conduction edge or within 0.3 eV of it, and at least four of those ionised. Even with their electrons kept at the defect, the nine fell by 25% on average (17% in HSE06 at those structures), and two by over 75%. We found no measurement of single hops in a film, or of H⁻'s, so only H⁺'s long-range diffusion was tested. For H⁺ in crystalline In₂O₃, HSE06's diffusivity at 450 °C was 6 times the measured one, within our bar of 30 times, but its activation energy was 44% (0.21 eV) too high, which misses our bar of 25%. In amorphous InGaZnO₄, HSE06's diffusivity (a geometric mean of eight cells) was off from four measured ones by a factor of 12 (from the logarithms' root mean square), within the bar of 30, being about 12 times too low at 100 °C and 19 times too high at 400. Its activation energy was 54% (0.44 eV) over the slope through those four, which misses the bar of 25%, and the other methods' were 46 to 68% over. The search was widened after the first comparison, in which HSE06 had a factor of 14 and 61%. The four are from one study, by way of a later paper's figure, of films rich in H whose ratio we took to be 1:1:1, and don't lie on one line: deuterium's slope up to 200 °C is 0.89 eV, and H's from 300 °C is 1.29. In crystalline ZnO, where we set no bar as measured slopes disagree, HSE06's diffusivity at 300 °C was about 85 times two measured ones, which traps may lower. Models of films' anneals and transistors' drift that were built on like calculations have missed their tests against measurements."}, {"for": ["In:Sn:Zn = 1:1:1, in cells of 150 atoms, cooled at 30 K/ps"], "about": "Plane-wave PAW DFT, in periodic amorphous cells of 52 to 72 metal atoms that a learned potential quenched and r²SCAN relaxed. r²SCAN found the structures, and the hybrids are single points there. DD-PBE0 has 1/ε∞ of exact exchange, and HISS is a double range-separated hybrid. \"HSE06, relaxed\" is no single point, but has each structure converged again in HSE06. At each charge DFT relaxed starting structures about the site, and for a full shell that stayed there a learned potential proposed more. The lowest form at the site was taken, which needn't be the lowest in the cell. Where hops were searched, it then settled, step by step, into any lower minimum that it reaches with its electrons kept, either over less than 0.2 eV or, if that minimum is no hop away, by a way no higher than its lowest hop. Values are for the settled form unless they say otherwise. H was searched throughout one sphere, of radius 3.5 Å about an O, so its forms lie at different places. At +1 it's a hydroxyl. At −1 it was searched as H⁻ on metal, and separately as a hydroxyl beside two electrons that metals trap within 4.2 Å of the H, and a level takes the lower of those in each method unless it says otherwise. That second search mostly began by drawing two metals together as the O between them made way, or by making room for a lone pair on any Sn, Sb or Ge. It had no learned potential, hops or settling, so how fast its form arises is unknown, and charge 0 wasn't started from it. A hop moves an O or H by over 1.5 Å to another site, or changes what an H is bonded to. It keeps any trapped electrons at every minimum and saddle on its way, and in r²SCAN has a barrier back of at least 0.15 eV. Its barrier is r²SCAN's highest saddle over the start, with no zero-point energy or correction for images. Where it has several, those within 0.1 eV of that one were tested too, and some lower ones, as where its prefactor is large. Its rate adds the waiting time over any of them that lengthens the wait by a quarter or more in some method. An untested one may still be the slowest. A rate is along that one way, and counts no time in any minimum but the start. A hop's end may fall further. A single hop may be undone, so these aren't the activation energies of diffusion. A hop is a site's lowest of its sort in r²SCAN, even where the defect would sooner ionise. A site has no value where none of that sort was converged, and may have none where its search suggests a lower one, so those that have one needn't be typical. Nor has it one in a method in which the hop is shallow, with a filled level at its start or a counted saddle over the conduction edge or within 0.3 eV of it. Two sites of a cell that give the same values, as where they lead to one form, count once. The methods share their sites, so they can agree on a difference that is only the sites' scatter, and the margin is only about one standard error of a difference. A random sample of defects was repeated, across some tens of amorphous oxides of In or Sn with various other cations. Against the RPA at the same structures, 227 barriers differed by 14% of their mean in r²SCAN, 8% in HSE06, 7% in DD-PBE0 and 18% in HISS (root mean squares). On average r²SCAN's were 7% lower, and HISS's 7% higher. The following tests are of the same methods in amorphous In–Ga–Zn oxides, and not in this film. Converged again in cells eight times as large, in r²SCAN at the lower cutoff, 61 barriers moved by 0.10 eV (root mean square; 12% of their mean), and most where the defect rearranges the film widely. Nine more had saddles whose filled level lay over r²SCAN's conduction edge or within 0.3 eV of it, and at least four of those ionised. Even with their electrons kept at the defect, the nine fell by 25% on average (17% in HSE06 at those structures), and two by over 75%. Nothing that this method gives for defects in this film has been checked against measurements. Against six measured amorphous oxides with Sn or Mg, HSE06's gaps were on average 31% too narrow, and HISS's and DD-PBE0's 12 and 15% off (root mean squares). What follows is of the same method in oxides of In, Ga and Zn alone. We found no measurement of single hops in a film, or of H⁻'s, so only H⁺'s long-range diffusion was tested. For H⁺ in crystalline In₂O₃, HSE06's diffusivity at 450 °C was 6 times the measured one, within our bar of 30 times, but its activation energy was 44% (0.21 eV) too high, which misses our bar of 25%. In amorphous InGaZnO₄, HSE06's diffusivity (a geometric mean of eight cells) was off from four measured ones by a factor of 12 (from the logarithms' root mean square), within the bar of 30, being about 12 times too low at 100 °C and 19 times too high at 400. Its activation energy was 54% (0.44 eV) over the slope through those four, which misses the bar of 25%, and the other methods' were 46 to 68% over. The search was widened after the first comparison, in which HSE06 had a factor of 14 and 61%. The four are from one study, by way of a later paper's figure, of films rich in H whose ratio we took to be 1:1:1, and don't lie on one line: deuterium's slope up to 200 °C is 0.89 eV, and H's from 300 °C is 1.29. In crystalline ZnO, where we set no bar as measured slopes disagree, HSE06's diffusivity at 300 °C was about 85 times two measured ones, which traps may lower. Models of films' anneals and transistors' drift that were built on like calculations have missed their tests against measurements."}], "members": [{"member": "In:Ga:Zn = 1:1:1, in cells of 168 atoms, cooled at 10 K/ps", "note": "Over 21 of 64 sites, with a standard error of about 0.10. In r²SCAN the defect would probably ionise first at 3 of them, and the hop is shallow at 12 of them, where a larger cell would probably lower its barrier.", "HSE06": 1.22, "DD-PBE0": 1.26, "HISS": 1.39, "HSE06, relaxed": 1.22}, {"member": "In:Sn:Zn = 1:1:1, in cells of 150 atoms, cooled at 30 K/ps", "note": "Over 5 of 18 sites, with a standard error of about 0.13. In r²SCAN the hop is shallow at 2 of them, where a larger cell would probably lower its barrier.", "HSE06": 0.62, "DD-PBE0": 0.63, "HISS": 0.69, "HSE06, relaxed": 0.62}], "agreement": {"margin": 0.18, "all methods": {"on_each_member's_sign": {"agree": 2, "disagree": 0}, "on_each_pair's_order": {"agree": 1, "disagree": 0}}, "DD-PBE0 against HSE06": {"on_each_member's_sign": {"agree": 2, "disagree": 0}, "on_each_pair's_order": {"agree": 1, "disagree": 0}, "mean_difference": 0.025, "mean_absolute_difference_as_percent_of_the_mean_size": 2.7, "mean_absolute_difference_in_changes_between_members_as_percent_of_their_mean_size": 5.0}, "HISS against HSE06": {"on_each_member's_sign": {"agree": 2, "disagree": 0}, "on_each_pair's_order": {"agree": 1, "disagree": 0}, "mean_difference": 0.12, "mean_absolute_difference_as_percent_of_the_mean_size": 13.0, "mean_absolute_difference_in_changes_between_members_as_percent_of_their_mean_size": 16.7}, "HSE06, relaxed against HSE06": {"on_each_member's_sign": {"agree": 2, "disagree": 0}, "on_each_pair's_order": {"agree": 1, "disagree": 0}, "mean_difference": 0.0, "mean_absolute_difference_as_percent_of_the_mean_size": 0.0, "mean_absolute_difference_in_changes_between_members_as_percent_of_their_mean_size": 0.0}}}, {"quantity": "the mean over sites of log10 of the rate per second of the lowest hop found at charge −1 (from H on metal to a hydroxyl), at 400 °C", "methods_and_checks": [{"for": ["In:Ga:Zn = 1:1:1, in cells of 168 atoms, cooled at 10 K/ps"], "about": "Plane-wave PAW DFT, in periodic amorphous cells of about 72 metal atoms that a learned potential quenched and r²SCAN relaxed. r²SCAN found the structures, and the hybrids are single points there. DD-PBE0 has 1/ε∞ of exact exchange, and HISS is a double range-separated hybrid. \"HSE06, relaxed\" is no single point, but has each structure converged again in HSE06. At each charge DFT relaxed starting structures about the site, and for a full shell that stayed there a learned potential proposed more. The lowest form at the site was taken, which needn't be the lowest in the cell. Where hops were searched, it then settled, step by step, into any lower minimum that it reaches with its electrons kept, either over less than 0.2 eV or, if that minimum is no hop away, by a way no higher than its lowest hop. Values are for the settled form unless they say otherwise. H was searched throughout one sphere, of radius 3.5 Å about an O, so its forms lie at different places. At +1 it's a hydroxyl. At −1 it was searched as H⁻ on metal, and separately as a hydroxyl beside two electrons that metals trap within 4.2 Å of the H, and a level takes the lower of those in each method unless it says otherwise. That second search mostly began by drawing two metals together as the O between them made way. It had no learned potential, hops or settling, so how fast its form arises is unknown, and charge 0 wasn't started from it. A hop moves an O or H by over 1.5 Å to another site, or changes what an H is bonded to. It keeps any trapped electrons at every minimum and saddle on its way, and in r²SCAN has a barrier back of at least 0.15 eV. Its barrier is r²SCAN's highest saddle over the start, with no zero-point energy or correction for images. Where it has several, those within 0.1 eV of that one were tested too, and some lower ones, as where its prefactor is large. Its rate adds the waiting time over any of them that lengthens the wait by a quarter or more in some method. An untested one may still be the slowest. A rate is along that one way, and counts no time in any minimum but the start. A hop's end may fall further. A single hop may be undone, so these aren't the activation energies of diffusion. A hop is a site's lowest of its sort in r²SCAN, even where the defect would sooner ionise. A site has no value where none of that sort was converged, and may have none where its search suggests a lower one, so those that have one needn't be typical. Nor has it one in a method in which the hop is shallow, with a filled level at its start or a counted saddle over the conduction edge or within 0.3 eV of it. Rates are from harmonic transition-state theory with quantum modes and no thermal expansion, times Skodje and Truhlar's tunnelling factor for a parabolic barrier. A prefactor is one saddle's rate divided by exp(−barrier/kT), so it includes the zero-point energy, which the barrier leaves out. Every method's rate has r²SCAN's prefactor, in which any other mode within 15 cm⁻¹ of zero counts as 15. Two sites of a cell that give the same values, as where they lead to one form, count once. The methods share their sites, so they can agree on a difference that is only the sites' scatter, and the margin is only about one standard error of a difference. Against the RPA at the same structures, 36 barriers of defects with H were on average 12% lower in r²SCAN, and 7 to 8% in HSE06 and DD-PBE0, while HISS's scattered by 12%. For 24 of bare vacancies, the root mean square difference was 5% in HSE06 and DD-PBE0, 10% in r²SCAN and 14% in HISS. Converged again in cells eight times as large, in r²SCAN at the lower cutoff, 61 barriers moved by 0.10 eV (root mean square; 12% of their mean), and most where the defect rearranges the film widely. Nine more had saddles whose filled level lay over r²SCAN's conduction edge or within 0.3 eV of it, and at least four of those ionised. Even with their electrons kept at the defect, the nine fell by 25% on average (17% in HSE06 at those structures), and two by over 75%. We found no measurement of single hops in a film, or of H⁻'s, so only H⁺'s long-range diffusion was tested. For H⁺ in crystalline In₂O₃, HSE06's diffusivity at 450 °C was 6 times the measured one, within our bar of 30 times, but its activation energy was 44% (0.21 eV) too high, which misses our bar of 25%. In amorphous InGaZnO₄, HSE06's diffusivity (a geometric mean of eight cells) was off from four measured ones by a factor of 12 (from the logarithms' root mean square), within the bar of 30, being about 12 times too low at 100 °C and 19 times too high at 400. Its activation energy was 54% (0.44 eV) over the slope through those four, which misses the bar of 25%, and the other methods' were 46 to 68% over. The search was widened after the first comparison, in which HSE06 had a factor of 14 and 61%. The four are from one study, by way of a later paper's figure, of films rich in H whose ratio we took to be 1:1:1, and don't lie on one line: deuterium's slope up to 200 °C is 0.89 eV, and H's from 300 °C is 1.29. In crystalline ZnO, where we set no bar as measured slopes disagree, HSE06's diffusivity at 300 °C was about 85 times two measured ones, which traps may lower. Models of films' anneals and transistors' drift that were built on like calculations have missed their tests against measurements."}, {"for": ["In:Sn:Zn = 1:1:1, in cells of 150 atoms, cooled at 30 K/ps"], "about": "Plane-wave PAW DFT, in periodic amorphous cells of 52 to 72 metal atoms that a learned potential quenched and r²SCAN relaxed. r²SCAN found the structures, and the hybrids are single points there. DD-PBE0 has 1/ε∞ of exact exchange, and HISS is a double range-separated hybrid. \"HSE06, relaxed\" is no single point, but has each structure converged again in HSE06. At each charge DFT relaxed starting structures about the site, and for a full shell that stayed there a learned potential proposed more. The lowest form at the site was taken, which needn't be the lowest in the cell. Where hops were searched, it then settled, step by step, into any lower minimum that it reaches with its electrons kept, either over less than 0.2 eV or, if that minimum is no hop away, by a way no higher than its lowest hop. Values are for the settled form unless they say otherwise. H was searched throughout one sphere, of radius 3.5 Å about an O, so its forms lie at different places. At +1 it's a hydroxyl. At −1 it was searched as H⁻ on metal, and separately as a hydroxyl beside two electrons that metals trap within 4.2 Å of the H, and a level takes the lower of those in each method unless it says otherwise. That second search mostly began by drawing two metals together as the O between them made way, or by making room for a lone pair on any Sn, Sb or Ge. It had no learned potential, hops or settling, so how fast its form arises is unknown, and charge 0 wasn't started from it. A hop moves an O or H by over 1.5 Å to another site, or changes what an H is bonded to. It keeps any trapped electrons at every minimum and saddle on its way, and in r²SCAN has a barrier back of at least 0.15 eV. Its barrier is r²SCAN's highest saddle over the start, with no zero-point energy or correction for images. Where it has several, those within 0.1 eV of that one were tested too, and some lower ones, as where its prefactor is large. Its rate adds the waiting time over any of them that lengthens the wait by a quarter or more in some method. An untested one may still be the slowest. A rate is along that one way, and counts no time in any minimum but the start. A hop's end may fall further. A single hop may be undone, so these aren't the activation energies of diffusion. A hop is a site's lowest of its sort in r²SCAN, even where the defect would sooner ionise. A site has no value where none of that sort was converged, and may have none where its search suggests a lower one, so those that have one needn't be typical. Nor has it one in a method in which the hop is shallow, with a filled level at its start or a counted saddle over the conduction edge or within 0.3 eV of it. Rates are from harmonic transition-state theory with quantum modes and no thermal expansion, times Skodje and Truhlar's tunnelling factor for a parabolic barrier. A prefactor is one saddle's rate divided by exp(−barrier/kT), so it includes the zero-point energy, which the barrier leaves out. Every method's rate has r²SCAN's prefactor, in which any other mode within 15 cm⁻¹ of zero counts as 15. Two sites of a cell that give the same values, as where they lead to one form, count once. The methods share their sites, so they can agree on a difference that is only the sites' scatter, and the margin is only about one standard error of a difference. A random sample of defects was repeated, across some tens of amorphous oxides of In or Sn with various other cations. Against the RPA at the same structures, 227 barriers differed by 14% of their mean in r²SCAN, 8% in HSE06, 7% in DD-PBE0 and 18% in HISS (root mean squares). On average r²SCAN's were 7% lower, and HISS's 7% higher. The following tests are of the same methods in amorphous In–Ga–Zn oxides, and not in this film. Converged again in cells eight times as large, in r²SCAN at the lower cutoff, 61 barriers moved by 0.10 eV (root mean square; 12% of their mean), and most where the defect rearranges the film widely. Nine more had saddles whose filled level lay over r²SCAN's conduction edge or within 0.3 eV of it, and at least four of those ionised. Even with their electrons kept at the defect, the nine fell by 25% on average (17% in HSE06 at those structures), and two by over 75%. Nothing that this method gives for defects in this film has been checked against measurements. Against six measured amorphous oxides with Sn or Mg, HSE06's gaps were on average 31% too narrow, and HISS's and DD-PBE0's 12 and 15% off (root mean squares). What follows is of the same method in oxides of In, Ga and Zn alone. We found no measurement of single hops in a film, or of H⁻'s, so only H⁺'s long-range diffusion was tested. For H⁺ in crystalline In₂O₃, HSE06's diffusivity at 450 °C was 6 times the measured one, within our bar of 30 times, but its activation energy was 44% (0.21 eV) too high, which misses our bar of 25%. In amorphous InGaZnO₄, HSE06's diffusivity (a geometric mean of eight cells) was off from four measured ones by a factor of 12 (from the logarithms' root mean square), within the bar of 30, being about 12 times too low at 100 °C and 19 times too high at 400. Its activation energy was 54% (0.44 eV) over the slope through those four, which misses the bar of 25%, and the other methods' were 46 to 68% over. The search was widened after the first comparison, in which HSE06 had a factor of 14 and 61%. The four are from one study, by way of a later paper's figure, of films rich in H whose ratio we took to be 1:1:1, and don't lie on one line: deuterium's slope up to 200 °C is 0.89 eV, and H's from 300 °C is 1.29. In crystalline ZnO, where we set no bar as measured slopes disagree, HSE06's diffusivity at 300 °C was about 85 times two measured ones, which traps may lower. Models of films' anneals and transistors' drift that were built on like calculations have missed their tests against measurements."}], "members": [{"member": "In:Ga:Zn = 1:1:1, in cells of 168 atoms, cooled at 10 K/ps", "note": "Over 20 of 64 sites, with a standard error of about 0.67. In r²SCAN the defect would probably ionise first at 3 of them, and the hop is shallow at 12 of them, where a larger cell would probably lower its barrier.", "HSE06": 4.8, "DD-PBE0": 4.6, "HISS": 3.6, "HSE06, relaxed": 4.9}, {"member": "In:Sn:Zn = 1:1:1, in cells of 150 atoms, cooled at 30 K/ps", "note": "Over 5 of 18 sites, with a standard error of about 0.77. In r²SCAN the hop is shallow at 2 of them, where a larger cell would probably lower its barrier.", "HSE06": 8.8, "DD-PBE0": 8.7, "HISS": 8.2, "HSE06, relaxed": 8.7}], "agreement": {"margin": 1.09, "all methods": {"on_each_member's_sign": {"agree": 2, "disagree": 0}, "on_each_pair's_order": {"agree": 1, "disagree": 0}}, "DD-PBE0 against HSE06": {"on_each_member's_sign": {"agree": 2, "disagree": 0}, "on_each_pair's_order": {"agree": 1, "disagree": 0}, "mean_difference": -0.15, "mean_absolute_difference_as_percent_of_the_mean_size": 2.2, "mean_absolute_difference_in_changes_between_members_as_percent_of_their_mean_size": 2.5}, "HISS against HSE06": {"on_each_member's_sign": {"agree": 2, "disagree": 0}, "on_each_pair's_order": {"agree": 1, "disagree": 0}, "mean_difference": -0.9, "mean_absolute_difference_as_percent_of_the_mean_size": 13.2, "mean_absolute_difference_in_changes_between_members_as_percent_of_their_mean_size": 15.0}, "HSE06, relaxed against HSE06": {"on_each_member's_sign": {"agree": 2, "disagree": 0}, "on_each_pair's_order": {"agree": 1, "disagree": 0}, "mean_difference": 0.0, "mean_absolute_difference_as_percent_of_the_mean_size": 1.5, "mean_absolute_difference_in_changes_between_members_as_percent_of_their_mean_size": 5.0}}}, {"quantity": "the mean over sites of the barrier of the lowest hop found at charge −1 (H moves among the metals), in eV", "methods_and_checks": [{"for": ["In:Ga:Zn = 1:1:1, in cells of 168 atoms, cooled at 10 K/ps"], "about": "Plane-wave PAW DFT, in periodic amorphous cells of about 72 metal atoms that a learned potential quenched and r²SCAN relaxed. r²SCAN found the structures, and the hybrids are single points there. DD-PBE0 has 1/ε∞ of exact exchange, and HISS is a double range-separated hybrid. \"HSE06, relaxed\" is no single point, but has each structure converged again in HSE06. At each charge DFT relaxed starting structures about the site, and for a full shell that stayed there a learned potential proposed more. The lowest form at the site was taken, which needn't be the lowest in the cell. Where hops were searched, it then settled, step by step, into any lower minimum that it reaches with its electrons kept, either over less than 0.2 eV or, if that minimum is no hop away, by a way no higher than its lowest hop. Values are for the settled form unless they say otherwise. H was searched throughout one sphere, of radius 3.5 Å about an O, so its forms lie at different places. At +1 it's a hydroxyl. At −1 it was searched as H⁻ on metal, and separately as a hydroxyl beside two electrons that metals trap within 4.2 Å of the H, and a level takes the lower of those in each method unless it says otherwise. That second search mostly began by drawing two metals together as the O between them made way. It had no learned potential, hops or settling, so how fast its form arises is unknown, and charge 0 wasn't started from it. A hop moves an O or H by over 1.5 Å to another site, or changes what an H is bonded to. It keeps any trapped electrons at every minimum and saddle on its way, and in r²SCAN has a barrier back of at least 0.15 eV. Its barrier is r²SCAN's highest saddle over the start, with no zero-point energy or correction for images. Where it has several, those within 0.1 eV of that one were tested too, and some lower ones, as where its prefactor is large. Its rate adds the waiting time over any of them that lengthens the wait by a quarter or more in some method. An untested one may still be the slowest. A rate is along that one way, and counts no time in any minimum but the start. A hop's end may fall further. A single hop may be undone, so these aren't the activation energies of diffusion. A hop is a site's lowest of its sort in r²SCAN, even where the defect would sooner ionise. A site has no value where none of that sort was converged, and may have none where its search suggests a lower one, so those that have one needn't be typical. Nor has it one in a method in which the hop is shallow, with a filled level at its start or a counted saddle over the conduction edge or within 0.3 eV of it. Two sites of a cell that give the same values, as where they lead to one form, count once. The methods share their sites, so they can agree on a difference that is only the sites' scatter, and the margin is only about one standard error of a difference. Against the RPA at the same structures, 36 barriers of defects with H were on average 12% lower in r²SCAN, and 7 to 8% in HSE06 and DD-PBE0, while HISS's scattered by 12%. For 24 of bare vacancies, the root mean square difference was 5% in HSE06 and DD-PBE0, 10% in r²SCAN and 14% in HISS. Converged again in cells eight times as large, in r²SCAN at the lower cutoff, 61 barriers moved by 0.10 eV (root mean square; 12% of their mean), and most where the defect rearranges the film widely. Nine more had saddles whose filled level lay over r²SCAN's conduction edge or within 0.3 eV of it, and at least four of those ionised. Even with their electrons kept at the defect, the nine fell by 25% on average (17% in HSE06 at those structures), and two by over 75%. We found no measurement of single hops in a film, or of H⁻'s, so only H⁺'s long-range diffusion was tested. For H⁺ in crystalline In₂O₃, HSE06's diffusivity at 450 °C was 6 times the measured one, within our bar of 30 times, but its activation energy was 44% (0.21 eV) too high, which misses our bar of 25%. In amorphous InGaZnO₄, HSE06's diffusivity (a geometric mean of eight cells) was off from four measured ones by a factor of 12 (from the logarithms' root mean square), within the bar of 30, being about 12 times too low at 100 °C and 19 times too high at 400. Its activation energy was 54% (0.44 eV) over the slope through those four, which misses the bar of 25%, and the other methods' were 46 to 68% over. The search was widened after the first comparison, in which HSE06 had a factor of 14 and 61%. The four are from one study, by way of a later paper's figure, of films rich in H whose ratio we took to be 1:1:1, and don't lie on one line: deuterium's slope up to 200 °C is 0.89 eV, and H's from 300 °C is 1.29. In crystalline ZnO, where we set no bar as measured slopes disagree, HSE06's diffusivity at 300 °C was about 85 times two measured ones, which traps may lower. Models of films' anneals and transistors' drift that were built on like calculations have missed their tests against measurements."}, {"for": ["In:Sn:Zn = 1:1:1, in cells of 150 atoms, cooled at 30 K/ps"], "about": "Plane-wave PAW DFT, in periodic amorphous cells of 52 to 72 metal atoms that a learned potential quenched and r²SCAN relaxed. r²SCAN found the structures, and the hybrids are single points there. DD-PBE0 has 1/ε∞ of exact exchange, and HISS is a double range-separated hybrid. \"HSE06, relaxed\" is no single point, but has each structure converged again in HSE06. At each charge DFT relaxed starting structures about the site, and for a full shell that stayed there a learned potential proposed more. The lowest form at the site was taken, which needn't be the lowest in the cell. Where hops were searched, it then settled, step by step, into any lower minimum that it reaches with its electrons kept, either over less than 0.2 eV or, if that minimum is no hop away, by a way no higher than its lowest hop. Values are for the settled form unless they say otherwise. H was searched throughout one sphere, of radius 3.5 Å about an O, so its forms lie at different places. At +1 it's a hydroxyl. At −1 it was searched as H⁻ on metal, and separately as a hydroxyl beside two electrons that metals trap within 4.2 Å of the H, and a level takes the lower of those in each method unless it says otherwise. That second search mostly began by drawing two metals together as the O between them made way, or by making room for a lone pair on any Sn, Sb or Ge. It had no learned potential, hops or settling, so how fast its form arises is unknown, and charge 0 wasn't started from it. A hop moves an O or H by over 1.5 Å to another site, or changes what an H is bonded to. It keeps any trapped electrons at every minimum and saddle on its way, and in r²SCAN has a barrier back of at least 0.15 eV. Its barrier is r²SCAN's highest saddle over the start, with no zero-point energy or correction for images. Where it has several, those within 0.1 eV of that one were tested too, and some lower ones, as where its prefactor is large. Its rate adds the waiting time over any of them that lengthens the wait by a quarter or more in some method. An untested one may still be the slowest. A rate is along that one way, and counts no time in any minimum but the start. A hop's end may fall further. A single hop may be undone, so these aren't the activation energies of diffusion. A hop is a site's lowest of its sort in r²SCAN, even where the defect would sooner ionise. A site has no value where none of that sort was converged, and may have none where its search suggests a lower one, so those that have one needn't be typical. Nor has it one in a method in which the hop is shallow, with a filled level at its start or a counted saddle over the conduction edge or within 0.3 eV of it. Two sites of a cell that give the same values, as where they lead to one form, count once. The methods share their sites, so they can agree on a difference that is only the sites' scatter, and the margin is only about one standard error of a difference. A random sample of defects was repeated, across some tens of amorphous oxides of In or Sn with various other cations. Against the RPA at the same structures, 227 barriers differed by 14% of their mean in r²SCAN, 8% in HSE06, 7% in DD-PBE0 and 18% in HISS (root mean squares). On average r²SCAN's were 7% lower, and HISS's 7% higher. The following tests are of the same methods in amorphous In–Ga–Zn oxides, and not in this film. Converged again in cells eight times as large, in r²SCAN at the lower cutoff, 61 barriers moved by 0.10 eV (root mean square; 12% of their mean), and most where the defect rearranges the film widely. Nine more had saddles whose filled level lay over r²SCAN's conduction edge or within 0.3 eV of it, and at least four of those ionised. Even with their electrons kept at the defect, the nine fell by 25% on average (17% in HSE06 at those structures), and two by over 75%. Nothing that this method gives for defects in this film has been checked against measurements. Against six measured amorphous oxides with Sn or Mg, HSE06's gaps were on average 31% too narrow, and HISS's and DD-PBE0's 12 and 15% off (root mean squares). What follows is of the same method in oxides of In, Ga and Zn alone. We found no measurement of single hops in a film, or of H⁻'s, so only H⁺'s long-range diffusion was tested. For H⁺ in crystalline In₂O₃, HSE06's diffusivity at 450 °C was 6 times the measured one, within our bar of 30 times, but its activation energy was 44% (0.21 eV) too high, which misses our bar of 25%. In amorphous InGaZnO₄, HSE06's diffusivity (a geometric mean of eight cells) was off from four measured ones by a factor of 12 (from the logarithms' root mean square), within the bar of 30, being about 12 times too low at 100 °C and 19 times too high at 400. Its activation energy was 54% (0.44 eV) over the slope through those four, which misses the bar of 25%, and the other methods' were 46 to 68% over. The search was widened after the first comparison, in which HSE06 had a factor of 14 and 61%. The four are from one study, by way of a later paper's figure, of films rich in H whose ratio we took to be 1:1:1, and don't lie on one line: deuterium's slope up to 200 °C is 0.89 eV, and H's from 300 °C is 1.29. In crystalline ZnO, where we set no bar as measured slopes disagree, HSE06's diffusivity at 300 °C was about 85 times two measured ones, which traps may lower. Models of films' anneals and transistors' drift that were built on like calculations have missed their tests against measurements."}], "members": [{"member": "In:Ga:Zn = 1:1:1, in cells of 168 atoms, cooled at 10 K/ps", "note": "Over 51 of 64 sites, with a standard error of about 0.05. In r²SCAN the defect would probably ionise first at 7 of them.", "r²SCAN": 0.78, "HSE06": 0.8, "DD-PBE0": 0.81, "HISS": 0.86, "HSE06, relaxed": 0.8}, {"member": "In:Sn:Zn = 1:1:1, in cells of 150 atoms, cooled at 30 K/ps", "note": "Over 11 of 18 sites, with a standard error of about 0.10. In r²SCAN the defect would probably ionise first at 5 of them.", "r²SCAN": 0.86, "HSE06": 0.94, "DD-PBE0": 0.95, "HISS": 1.12, "HSE06, relaxed": 0.94}], "agreement": {"margin": 0.14, "all methods": {"on_each_member's_sign": {"agree": 2, "disagree": 0}, "on_each_pair's_order": {"agree": 0, "disagree": 0, "too_close_to_tell": 1}}, "HSE06 against r²SCAN": {"on_each_member's_sign": {"agree": 2, "disagree": 0}, "on_each_pair's_order": {"agree": 0, "disagree": 0, "too_close_to_tell": 1}, "mean_difference": 0.05, "mean_absolute_difference_as_percent_of_the_mean_size": 6.1, "mean_absolute_difference_in_changes_between_members_as_percent_of_their_mean_size": null}, "DD-PBE0 against r²SCAN": {"on_each_member's_sign": {"agree": 2, "disagree": 0}, "on_each_pair's_order": {"agree": 0, "disagree": 0, "too_close_to_tell": 1}, "mean_difference": 0.06, "mean_absolute_difference_as_percent_of_the_mean_size": 7.3, "mean_absolute_difference_in_changes_between_members_as_percent_of_their_mean_size": null}, "HISS against r²SCAN": {"on_each_member's_sign": {"agree": 2, "disagree": 0}, "on_each_pair's_order": {"agree": 0, "disagree": 0, "too_close_to_tell": 1}, "mean_difference": 0.17, "mean_absolute_difference_as_percent_of_the_mean_size": 20.7, "mean_absolute_difference_in_changes_between_members_as_percent_of_their_mean_size": null}, "HSE06, relaxed against r²SCAN": {"on_each_member's_sign": {"agree": 2, "disagree": 0}, "on_each_pair's_order": {"agree": 0, "disagree": 0, "too_close_to_tell": 1}, "mean_difference": 0.05, "mean_absolute_difference_as_percent_of_the_mean_size": 6.1, "mean_absolute_difference_in_changes_between_members_as_percent_of_their_mean_size": null}}}, {"quantity": "the mean over sites of log10 of the rate per second of the lowest hop found at charge −1 (H moves among the metals), at 400 °C", "methods_and_checks": [{"for": ["In:Ga:Zn = 1:1:1, in cells of 168 atoms, cooled at 10 K/ps"], "about": "Plane-wave PAW DFT, in periodic amorphous cells of about 72 metal atoms that a learned potential quenched and r²SCAN relaxed. r²SCAN found the structures, and the hybrids are single points there. DD-PBE0 has 1/ε∞ of exact exchange, and HISS is a double range-separated hybrid. \"HSE06, relaxed\" is no single point, but has each structure converged again in HSE06. At each charge DFT relaxed starting structures about the site, and for a full shell that stayed there a learned potential proposed more. The lowest form at the site was taken, which needn't be the lowest in the cell. Where hops were searched, it then settled, step by step, into any lower minimum that it reaches with its electrons kept, either over less than 0.2 eV or, if that minimum is no hop away, by a way no higher than its lowest hop. Values are for the settled form unless they say otherwise. H was searched throughout one sphere, of radius 3.5 Å about an O, so its forms lie at different places. At +1 it's a hydroxyl. At −1 it was searched as H⁻ on metal, and separately as a hydroxyl beside two electrons that metals trap within 4.2 Å of the H, and a level takes the lower of those in each method unless it says otherwise. That second search mostly began by drawing two metals together as the O between them made way. It had no learned potential, hops or settling, so how fast its form arises is unknown, and charge 0 wasn't started from it. A hop moves an O or H by over 1.5 Å to another site, or changes what an H is bonded to. It keeps any trapped electrons at every minimum and saddle on its way, and in r²SCAN has a barrier back of at least 0.15 eV. Its barrier is r²SCAN's highest saddle over the start, with no zero-point energy or correction for images. Where it has several, those within 0.1 eV of that one were tested too, and some lower ones, as where its prefactor is large. Its rate adds the waiting time over any of them that lengthens the wait by a quarter or more in some method. An untested one may still be the slowest. A rate is along that one way, and counts no time in any minimum but the start. A hop's end may fall further. A single hop may be undone, so these aren't the activation energies of diffusion. A hop is a site's lowest of its sort in r²SCAN, even where the defect would sooner ionise. A site has no value where none of that sort was converged, and may have none where its search suggests a lower one, so those that have one needn't be typical. Nor has it one in a method in which the hop is shallow, with a filled level at its start or a counted saddle over the conduction edge or within 0.3 eV of it. Rates are from harmonic transition-state theory with quantum modes and no thermal expansion, times Skodje and Truhlar's tunnelling factor for a parabolic barrier. A prefactor is one saddle's rate divided by exp(−barrier/kT), so it includes the zero-point energy, which the barrier leaves out. Every method's rate has r²SCAN's prefactor, in which any other mode within 15 cm⁻¹ of zero counts as 15. Two sites of a cell that give the same values, as where they lead to one form, count once. The methods share their sites, so they can agree on a difference that is only the sites' scatter, and the margin is only about one standard error of a difference. Against the RPA at the same structures, 36 barriers of defects with H were on average 12% lower in r²SCAN, and 7 to 8% in HSE06 and DD-PBE0, while HISS's scattered by 12%. For 24 of bare vacancies, the root mean square difference was 5% in HSE06 and DD-PBE0, 10% in r²SCAN and 14% in HISS. Converged again in cells eight times as large, in r²SCAN at the lower cutoff, 61 barriers moved by 0.10 eV (root mean square; 12% of their mean), and most where the defect rearranges the film widely. Nine more had saddles whose filled level lay over r²SCAN's conduction edge or within 0.3 eV of it, and at least four of those ionised. Even with their electrons kept at the defect, the nine fell by 25% on average (17% in HSE06 at those structures), and two by over 75%. We found no measurement of single hops in a film, or of H⁻'s, so only H⁺'s long-range diffusion was tested. For H⁺ in crystalline In₂O₃, HSE06's diffusivity at 450 °C was 6 times the measured one, within our bar of 30 times, but its activation energy was 44% (0.21 eV) too high, which misses our bar of 25%. In amorphous InGaZnO₄, HSE06's diffusivity (a geometric mean of eight cells) was off from four measured ones by a factor of 12 (from the logarithms' root mean square), within the bar of 30, being about 12 times too low at 100 °C and 19 times too high at 400. Its activation energy was 54% (0.44 eV) over the slope through those four, which misses the bar of 25%, and the other methods' were 46 to 68% over. The search was widened after the first comparison, in which HSE06 had a factor of 14 and 61%. The four are from one study, by way of a later paper's figure, of films rich in H whose ratio we took to be 1:1:1, and don't lie on one line: deuterium's slope up to 200 °C is 0.89 eV, and H's from 300 °C is 1.29. In crystalline ZnO, where we set no bar as measured slopes disagree, HSE06's diffusivity at 300 °C was about 85 times two measured ones, which traps may lower. Models of films' anneals and transistors' drift that were built on like calculations have missed their tests against measurements."}, {"for": ["In:Sn:Zn = 1:1:1, in cells of 150 atoms, cooled at 30 K/ps"], "about": "Plane-wave PAW DFT, in periodic amorphous cells of 52 to 72 metal atoms that a learned potential quenched and r²SCAN relaxed. r²SCAN found the structures, and the hybrids are single points there. DD-PBE0 has 1/ε∞ of exact exchange, and HISS is a double range-separated hybrid. \"HSE06, relaxed\" is no single point, but has each structure converged again in HSE06. At each charge DFT relaxed starting structures about the site, and for a full shell that stayed there a learned potential proposed more. The lowest form at the site was taken, which needn't be the lowest in the cell. Where hops were searched, it then settled, step by step, into any lower minimum that it reaches with its electrons kept, either over less than 0.2 eV or, if that minimum is no hop away, by a way no higher than its lowest hop. Values are for the settled form unless they say otherwise. H was searched throughout one sphere, of radius 3.5 Å about an O, so its forms lie at different places. At +1 it's a hydroxyl. At −1 it was searched as H⁻ on metal, and separately as a hydroxyl beside two electrons that metals trap within 4.2 Å of the H, and a level takes the lower of those in each method unless it says otherwise. That second search mostly began by drawing two metals together as the O between them made way, or by making room for a lone pair on any Sn, Sb or Ge. It had no learned potential, hops or settling, so how fast its form arises is unknown, and charge 0 wasn't started from it. A hop moves an O or H by over 1.5 Å to another site, or changes what an H is bonded to. It keeps any trapped electrons at every minimum and saddle on its way, and in r²SCAN has a barrier back of at least 0.15 eV. Its barrier is r²SCAN's highest saddle over the start, with no zero-point energy or correction for images. Where it has several, those within 0.1 eV of that one were tested too, and some lower ones, as where its prefactor is large. Its rate adds the waiting time over any of them that lengthens the wait by a quarter or more in some method. An untested one may still be the slowest. A rate is along that one way, and counts no time in any minimum but the start. A hop's end may fall further. A single hop may be undone, so these aren't the activation energies of diffusion. A hop is a site's lowest of its sort in r²SCAN, even where the defect would sooner ionise. A site has no value where none of that sort was converged, and may have none where its search suggests a lower one, so those that have one needn't be typical. Nor has it one in a method in which the hop is shallow, with a filled level at its start or a counted saddle over the conduction edge or within 0.3 eV of it. Rates are from harmonic transition-state theory with quantum modes and no thermal expansion, times Skodje and Truhlar's tunnelling factor for a parabolic barrier. A prefactor is one saddle's rate divided by exp(−barrier/kT), so it includes the zero-point energy, which the barrier leaves out. Every method's rate has r²SCAN's prefactor, in which any other mode within 15 cm⁻¹ of zero counts as 15. Two sites of a cell that give the same values, as where they lead to one form, count once. The methods share their sites, so they can agree on a difference that is only the sites' scatter, and the margin is only about one standard error of a difference. A random sample of defects was repeated, across some tens of amorphous oxides of In or Sn with various other cations. Against the RPA at the same structures, 227 barriers differed by 14% of their mean in r²SCAN, 8% in HSE06, 7% in DD-PBE0 and 18% in HISS (root mean squares). On average r²SCAN's were 7% lower, and HISS's 7% higher. The following tests are of the same methods in amorphous In–Ga–Zn oxides, and not in this film. Converged again in cells eight times as large, in r²SCAN at the lower cutoff, 61 barriers moved by 0.10 eV (root mean square; 12% of their mean), and most where the defect rearranges the film widely. Nine more had saddles whose filled level lay over r²SCAN's conduction edge or within 0.3 eV of it, and at least four of those ionised. Even with their electrons kept at the defect, the nine fell by 25% on average (17% in HSE06 at those structures), and two by over 75%. Nothing that this method gives for defects in this film has been checked against measurements. Against six measured amorphous oxides with Sn or Mg, HSE06's gaps were on average 31% too narrow, and HISS's and DD-PBE0's 12 and 15% off (root mean squares). What follows is of the same method in oxides of In, Ga and Zn alone. We found no measurement of single hops in a film, or of H⁻'s, so only H⁺'s long-range diffusion was tested. For H⁺ in crystalline In₂O₃, HSE06's diffusivity at 450 °C was 6 times the measured one, within our bar of 30 times, but its activation energy was 44% (0.21 eV) too high, which misses our bar of 25%. In amorphous InGaZnO₄, HSE06's diffusivity (a geometric mean of eight cells) was off from four measured ones by a factor of 12 (from the logarithms' root mean square), within the bar of 30, being about 12 times too low at 100 °C and 19 times too high at 400. Its activation energy was 54% (0.44 eV) over the slope through those four, which misses the bar of 25%, and the other methods' were 46 to 68% over. The search was widened after the first comparison, in which HSE06 had a factor of 14 and 61%. The four are from one study, by way of a later paper's figure, of films rich in H whose ratio we took to be 1:1:1, and don't lie on one line: deuterium's slope up to 200 °C is 0.89 eV, and H's from 300 °C is 1.29. In crystalline ZnO, where we set no bar as measured slopes disagree, HSE06's diffusivity at 300 °C was about 85 times two measured ones, which traps may lower. Models of films' anneals and transistors' drift that were built on like calculations have missed their tests against measurements."}], "members": [{"member": "In:Ga:Zn = 1:1:1, in cells of 168 atoms, cooled at 10 K/ps", "note": "Over 51 of 64 sites, with a standard error of about 0.33. In r²SCAN the defect would probably ionise first at 7 of them.", "r²SCAN": 7.4, "HSE06": 7.2, "DD-PBE0": 7.2, "HISS": 6.7, "HSE06, relaxed": 7.2}, {"member": "In:Sn:Zn = 1:1:1, in cells of 150 atoms, cooled at 30 K/ps", "note": "Over 10 of 18 sites, with a standard error of about 0.73. In r²SCAN the defect would probably ionise first at 4 of them.", "r²SCAN": 7.5, "HSE06": 6.9, "DD-PBE0": 6.8, "HISS": 5.6, "HSE06, relaxed": 6.9}], "agreement": {"margin": 1.04, "all methods": {"on_each_member's_sign": {"agree": 2, "disagree": 0}, "on_each_pair's_order": {"agree": 0, "disagree": 0, "too_close_to_tell": 1}}, "HSE06 against r²SCAN": {"on_each_member's_sign": {"agree": 2, "disagree": 0}, "on_each_pair's_order": {"agree": 0, "disagree": 0, "too_close_to_tell": 1}, "mean_difference": -0.4, "mean_absolute_difference_as_percent_of_the_mean_size": 5.4, "mean_absolute_difference_in_changes_between_members_as_percent_of_their_mean_size": null}, "DD-PBE0 against r²SCAN": {"on_each_member's_sign": {"agree": 2, "disagree": 0}, "on_each_pair's_order": {"agree": 0, "disagree": 0, "too_close_to_tell": 1}, "mean_difference": -0.45, "mean_absolute_difference_as_percent_of_the_mean_size": 6.0, "mean_absolute_difference_in_changes_between_members_as_percent_of_their_mean_size": null}, "HISS against r²SCAN": {"on_each_member's_sign": {"agree": 2, "disagree": 0}, "on_each_pair's_order": {"agree": 0, "disagree": 0, "too_close_to_tell": 1}, "mean_difference": -1.3, "mean_absolute_difference_as_percent_of_the_mean_size": 17.4, "mean_absolute_difference_in_changes_between_members_as_percent_of_their_mean_size": null}, "HSE06, relaxed against r²SCAN": {"on_each_member's_sign": {"agree": 2, "disagree": 0}, "on_each_pair's_order": {"agree": 0, "disagree": 0, "too_close_to_tell": 1}, "mean_difference": -0.4, "mean_absolute_difference_as_percent_of_the_mean_size": 5.4, "mean_absolute_difference_in_changes_between_members_as_percent_of_their_mean_size": null}}}]}